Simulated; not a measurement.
{"series": "Added H atoms in amorphous In–Ga–Zn oxides with In:Zn = 1:2", "what_changes": "Ga's share of the cations, and the rate of cooling where the members' names differ in it", "about": "These values are gathered from the members' own records, and the series may have further members that aren't given here. A pair of members is compared in the methods that have both. The methods disagree on it if two put it in opposite orders, each by more than any stated margin, and it's otherwise too close to tell if one is within that margin. Signs are counted likewise. A percentage is null where the mean size is within the margin. Agreement between methods doesn't show that they're right.", "quantities": [{"quantity": "the share of sites that aren't at charge +1 with the Fermi level at the conduction edge, before any hop, in %", "methods_and_checks": ["Plane-wave PAW DFT, in periodic amorphous cells of about 72 metal atoms that a learned potential quenched and r²SCAN relaxed. r²SCAN found the structures, and the hybrids are single points there. DD-PBE0 has 1/ε∞ of exact exchange, and HISS is a double range-separated hybrid. \"HSE06, relaxed\" is no single point, but has each structure converged again in HSE06. At each charge DFT relaxed starting structures about the site, and for a full shell that stayed there a learned potential proposed more. The lowest form at the site was taken, which needn't be the lowest in the cell. Where hops were searched, it then settled, step by step, into any lower minimum that it reaches with its electrons kept, either over less than 0.2 eV or, if that minimum is no hop away, by a way no higher than its lowest hop. Values are for the settled form unless they say otherwise. H was searched throughout one sphere, of radius 3.5 Å about an O, so its forms lie at different places. At +1 it's a hydroxyl. At −1 it was searched as H⁻ on metal, and separately as a hydroxyl beside two electrons that metals trap within 4.2 Å of the H, and a level takes the lower of those in each method unless it says otherwise. That second search mostly began by drawing two metals together as the O between them made way. It had no learned potential, hops or settling, so how fast its form arises is unknown, and charge 0 wasn't started from it. A formation energy has the Fermi level at the conduction edge, counts O from ½O₂ and H from ½H₂ at rest, and has Kumagai and Oba's correction for a charge's images. A level (q/q′) is the Fermi level at which those charges tie. Levels are counted from the same method's conduction edge in the perfect cell, with its atoms at rest, so a negative one is in the gap and a positive one in the band. A site that traps nothing in r²SCAN counts as a donor in the hybrids too, in which no search was made. From each method's conduction edge, 29 levels lay on average 0.57 eV higher in r²SCAN than in the RPA with G₀W₀'s edge, and 0.40 higher in HSE06 (19 and 14% of G₀W₀'s gap). DD-PBE0's and HISS's differed from the RPA's by 2 and 5% of it (root mean squares), though their gaps are 17% wider. In a larger sample r²SCAN's offset from the RPA was about 60% greater in Ga₂O₃ than in In-rich films, and HSE06's 35% (from seven and eight levels), so both probably understate a fall in levels with Ga. Shallow forms may ionise in a larger cell, and are commonest in films with little Ga. We found no measured thermodynamic level or formation energy of this defect in an amorphous film, so those and their trends with composition are unchecked. r²SCAN and HSE06 make H a shallow donor in crystalline ZnO, In₂O₃ and β-Ga₂O₃, as H or muonium is observed to be, while DD-PBE0 and HISS put its (+1/−1) level 0.3 eV under β-Ga₂O₃'s conduction edge. In dense amorphous InGaZnO₄ each method makes the lowest H⁺ stabler than the lowest H⁻ up to the conduction edge, in all eight cells, and in HSE06 no neutral atom was stable at any of 58 sites, as measured carriers and muons imply. A hydroxyl beside two trapped electrons, which was searched after that check, is stabler than the cell's lowest H⁺ at the edge in one of them in DD-PBE0 and HISS, and in none in r²SCAN or HSE06. With no bar set, H⁻'s filled level there (at the 50 or so sites where it stood out from the valence band) was on average 27% shallower in HSE06 than a measured state that grows with H but may be OH's, and 3 to 6% deeper in HISS and DD-PBE0. Five of hydrogen's harmonic wavenumbers in crystalline ZnO and In₂O₃ were 5.3% from measured ones in r²SCAN (root mean square, with the stretches' anharmonicity taken out), which just misses our bar of 5%. HSE06's gap of amorphous InGaZnO₄ is 21% under measured ones, and DD-PBE0's and HISS's are 8 to 9% over."], "members": [{"member": "In:Ga:Zn = 1:0:2, cooled at 10 K/ps", "note": "Of 28 sites.", "r²SCAN": 0.0, "HSE06": 0.0, "DD-PBE0": 0.0, "HISS": 0.0}, {"member": "In:Ga:Zn = 1:1:2, cooled at 30 K/ps", "note": "Of 32 sites.", "r²SCAN": 0.0, "HSE06": 0.0, "DD-PBE0": 22.0, "HISS": 9.0}, {"member": "In:Ga:Zn = 1:3:2, cooled at 10 K/ps", "note": "Of 32 sites.", "r²SCAN": 0.0, "HSE06": 0.0, "DD-PBE0": 66.0, "HISS": 25.0}], "agreement": {"margin": 13.0, "all methods": {"on_each_member's_sign": {"agree": 0, "disagree": 0, "too_close_to_tell": 3}, "on_each_pair's_order": {"agree": 0, "disagree": 0, "too_close_to_tell": 3}}, "HSE06 against r²SCAN": {"on_each_member's_sign": {"agree": 0, "disagree": 0, "too_close_to_tell": 3}, "on_each_pair's_order": {"agree": 0, "disagree": 0, "too_close_to_tell": 3}, "mean_difference": 0.0, "mean_absolute_difference_as_percent_of_the_mean_size": null, "mean_absolute_difference_in_changes_between_members_as_percent_of_their_mean_size": null}, "DD-PBE0 against r²SCAN": {"on_each_member's_sign": {"agree": 0, "disagree": 0, "too_close_to_tell": 3}, "on_each_pair's_order": {"agree": 0, "disagree": 0, "too_close_to_tell": 3}, "mean_difference": 29.3, "mean_absolute_difference_as_percent_of_the_mean_size": null, "mean_absolute_difference_in_changes_between_members_as_percent_of_their_mean_size": null}, "HISS against r²SCAN": {"on_each_member's_sign": {"agree": 0, "disagree": 0, "too_close_to_tell": 3}, "on_each_pair's_order": {"agree": 0, "disagree": 0, "too_close_to_tell": 3}, "mean_difference": 11.3, "mean_absolute_difference_as_percent_of_the_mean_size": null, "mean_absolute_difference_in_changes_between_members_as_percent_of_their_mean_size": null}}}, {"quantity": "the mean over sites of the level (+1/−1) from the conduction edge, in eV", "methods_and_checks": ["Plane-wave PAW DFT, in periodic amorphous cells of about 72 metal atoms that a learned potential quenched and r²SCAN relaxed. r²SCAN found the structures, and the hybrids are single points there. DD-PBE0 has 1/ε∞ of exact exchange, and HISS is a double range-separated hybrid. \"HSE06, relaxed\" is no single point, but has each structure converged again in HSE06. At each charge DFT relaxed starting structures about the site, and for a full shell that stayed there a learned potential proposed more. The lowest form at the site was taken, which needn't be the lowest in the cell. Where hops were searched, it then settled, step by step, into any lower minimum that it reaches with its electrons kept, either over less than 0.2 eV or, if that minimum is no hop away, by a way no higher than its lowest hop. Values are for the settled form unless they say otherwise. H was searched throughout one sphere, of radius 3.5 Å about an O, so its forms lie at different places. At +1 it's a hydroxyl. At −1 it was searched as H⁻ on metal, and separately as a hydroxyl beside two electrons that metals trap within 4.2 Å of the H, and a level takes the lower of those in each method unless it says otherwise. That second search mostly began by drawing two metals together as the O between them made way. It had no learned potential, hops or settling, so how fast its form arises is unknown, and charge 0 wasn't started from it. A formation energy has the Fermi level at the conduction edge, counts O from ½O₂ and H from ½H₂ at rest, and has Kumagai and Oba's correction for a charge's images. A level (q/q′) is the Fermi level at which those charges tie. Levels are counted from the same method's conduction edge in the perfect cell, with its atoms at rest, so a negative one is in the gap and a positive one in the band. A site that has no such form, as one that traps nothing, has no value. Two sites of a cell that give the same values, as where they lead to one form, count once. The methods share their sites, so they can agree on a difference that is only the sites' scatter, and the margin is only about one standard error of a difference. From each method's conduction edge, 29 levels lay on average 0.57 eV higher in r²SCAN than in the RPA with G₀W₀'s edge, and 0.40 higher in HSE06 (19 and 14% of G₀W₀'s gap). DD-PBE0's and HISS's differed from the RPA's by 2 and 5% of it (root mean squares), though their gaps are 17% wider. In a larger sample r²SCAN's offset from the RPA was about 60% greater in Ga₂O₃ than in In-rich films, and HSE06's 35% (from seven and eight levels), so both probably understate a fall in levels with Ga. Shallow forms may ionise in a larger cell, and are commonest in films with little Ga. We found no measured thermodynamic level or formation energy of this defect in an amorphous film, so those and their trends with composition are unchecked. r²SCAN and HSE06 make H a shallow donor in crystalline ZnO, In₂O₃ and β-Ga₂O₃, as H or muonium is observed to be, while DD-PBE0 and HISS put its (+1/−1) level 0.3 eV under β-Ga₂O₃'s conduction edge. In dense amorphous InGaZnO₄ each method makes the lowest H⁺ stabler than the lowest H⁻ up to the conduction edge, in all eight cells, and in HSE06 no neutral atom was stable at any of 58 sites, as measured carriers and muons imply. A hydroxyl beside two trapped electrons, which was searched after that check, is stabler than the cell's lowest H⁺ at the edge in one of them in DD-PBE0 and HISS, and in none in r²SCAN or HSE06. With no bar set, H⁻'s filled level there (at the 50 or so sites where it stood out from the valence band) was on average 27% shallower in HSE06 than a measured state that grows with H but may be OH's, and 3 to 6% deeper in HISS and DD-PBE0. Five of hydrogen's harmonic wavenumbers in crystalline ZnO and In₂O₃ were 5.3% from measured ones in r²SCAN (root mean square, with the stretches' anharmonicity taken out), which just misses our bar of 5%. HSE06's gap of amorphous InGaZnO₄ is 21% under measured ones, and DD-PBE0's and HISS's are 8 to 9% over."], "members": [{"member": "In:Ga:Zn = 1:0:2, cooled at 10 K/ps", "note": "Over 25 of 28 sites, with a standard error of about 0.04. At 11 of those 25 sites it rests on a form that is shallow in r²SCAN, with a filled level over the conduction edge or within 0.3 eV of it, and half or more of such forms ionised in a larger cell.", "r²SCAN": 1.1, "HSE06": 0.92, "DD-PBE0": 0.63, "HISS": 0.61, "HSE06, relaxed": 0.89}, {"member": "In:Ga:Zn = 1:1:2, cooled at 30 K/ps", "note": "Over 31 of 32 sites, with a standard error of about 0.05. At 14 of those 31 sites it rests on a form that is shallow in r²SCAN, with a filled level over the conduction edge or within 0.3 eV of it, and half or more of such forms ionised in a larger cell.", "r²SCAN": 0.82, "HSE06": 0.63, "DD-PBE0": 0.23, "HISS": 0.36, "HSE06, relaxed": 0.59}, {"member": "In:Ga:Zn = 1:3:2, cooled at 10 K/ps", "note": "Over 31 of 32 sites, with a standard error of about 0.03. At 3 of those 31 sites it rests on a form that is shallow in r²SCAN, with a filled level over the conduction edge or within 0.3 eV of it, and half or more of such forms ionised in a larger cell.", "r²SCAN": 0.62, "HSE06": 0.4, "DD-PBE0": -0.06, "HISS": 0.1, "HSE06, relaxed": 0.36}], "agreement": {"margin": 0.06, "all methods": {"on_each_member's_sign": {"agree": 2, "disagree": 0, "too_close_to_tell": 1}, "on_each_pair's_order": {"agree": 3, "disagree": 0}}, "HSE06 against r²SCAN": {"on_each_member's_sign": {"agree": 3, "disagree": 0}, "on_each_pair's_order": {"agree": 3, "disagree": 0}, "mean_difference": -0.197, "mean_absolute_difference_as_percent_of_the_mean_size": 23.2, "mean_absolute_difference_in_changes_between_members_as_percent_of_their_mean_size": 8.3}, "DD-PBE0 against r²SCAN": {"on_each_member's_sign": {"agree": 2, "disagree": 0, "too_close_to_tell": 1}, "on_each_pair's_order": {"agree": 3, "disagree": 0}, "mean_difference": -0.58, "mean_absolute_difference_as_percent_of_the_mean_size": 68.5, "mean_absolute_difference_in_changes_between_members_as_percent_of_their_mean_size": 43.7}, "HISS against r²SCAN": {"on_each_member's_sign": {"agree": 3, "disagree": 0}, "on_each_pair's_order": {"agree": 3, "disagree": 0}, "mean_difference": -0.49, "mean_absolute_difference_as_percent_of_the_mean_size": 57.9, "mean_absolute_difference_in_changes_between_members_as_percent_of_their_mean_size": 12.5}, "HSE06, relaxed against r²SCAN": {"on_each_member's_sign": {"agree": 3, "disagree": 0}, "on_each_pair's_order": {"agree": 3, "disagree": 0}, "mean_difference": -0.233, "mean_absolute_difference_as_percent_of_the_mean_size": 27.6, "mean_absolute_difference_in_changes_between_members_as_percent_of_their_mean_size": 10.4}}}, {"quantity": "the mean over sites of the level (+1/−1) from the conduction edge once each charge has made the most downhill of its lowest few hops, if any, in eV", "methods_and_checks": ["Plane-wave PAW DFT, in periodic amorphous cells of about 72 metal atoms that a learned potential quenched and r²SCAN relaxed. r²SCAN found the structures, and the hybrids are single points there. DD-PBE0 has 1/ε∞ of exact exchange, and HISS is a double range-separated hybrid. \"HSE06, relaxed\" is no single point, but has each structure converged again in HSE06. At each charge DFT relaxed starting structures about the site, and for a full shell that stayed there a learned potential proposed more. The lowest form at the site was taken, which needn't be the lowest in the cell. Where hops were searched, it then settled, step by step, into any lower minimum that it reaches with its electrons kept, either over less than 0.2 eV or, if that minimum is no hop away, by a way no higher than its lowest hop. Values are for the settled form unless they say otherwise. H was searched throughout one sphere, of radius 3.5 Å about an O, so its forms lie at different places. At +1 it's a hydroxyl. At −1 it was searched as H⁻ on metal, and separately as a hydroxyl beside two electrons that metals trap within 4.2 Å of the H, and a level takes the lower of those in each method unless it says otherwise. That second search mostly began by drawing two metals together as the O between them made way. It had no learned potential, hops or settling, so how fast its form arises is unknown, and charge 0 wasn't started from it. A formation energy has the Fermi level at the conduction edge, counts O from ½O₂ and H from ½H₂ at rest, and has Kumagai and Oba's correction for a charge's images. A level (q/q′) is the Fermi level at which those charges tie. Levels are counted from the same method's conduction edge in the perfect cell, with its atoms at rest, so a negative one is in the gap and a positive one in the band. A site that has no such form, as one that traps nothing, has no value. Two sites of a cell that give the same values, as where they lead to one form, count once. The methods share their sites, so they can agree on a difference that is only the sites' scatter, and the margin is only about one standard error of a difference. From each method's conduction edge, 29 levels lay on average 0.57 eV higher in r²SCAN than in the RPA with G₀W₀'s edge, and 0.40 higher in HSE06 (19 and 14% of G₀W₀'s gap). DD-PBE0's and HISS's differed from the RPA's by 2 and 5% of it (root mean squares), though their gaps are 17% wider. In a larger sample r²SCAN's offset from the RPA was about 60% greater in Ga₂O₃ than in In-rich films, and HSE06's 35% (from seven and eight levels), so both probably understate a fall in levels with Ga. Shallow forms may ionise in a larger cell, and are commonest in films with little Ga. We found no measured thermodynamic level or formation energy of this defect in an amorphous film, so those and their trends with composition are unchecked. r²SCAN and HSE06 make H a shallow donor in crystalline ZnO, In₂O₃ and β-Ga₂O₃, as H or muonium is observed to be, while DD-PBE0 and HISS put its (+1/−1) level 0.3 eV under β-Ga₂O₃'s conduction edge. In dense amorphous InGaZnO₄ each method makes the lowest H⁺ stabler than the lowest H⁻ up to the conduction edge, in all eight cells, and in HSE06 no neutral atom was stable at any of 58 sites, as measured carriers and muons imply. A hydroxyl beside two trapped electrons, which was searched after that check, is stabler than the cell's lowest H⁺ at the edge in one of them in DD-PBE0 and HISS, and in none in r²SCAN or HSE06. With no bar set, H⁻'s filled level there (at the 50 or so sites where it stood out from the valence band) was on average 27% shallower in HSE06 than a measured state that grows with H but may be OH's, and 3 to 6% deeper in HISS and DD-PBE0. Five of hydrogen's harmonic wavenumbers in crystalline ZnO and In₂O₃ were 5.3% from measured ones in r²SCAN (root mean square, with the stretches' anharmonicity taken out), which just misses our bar of 5%. HSE06's gap of amorphous InGaZnO₄ is 21% under measured ones, and DD-PBE0's and HISS's are 8 to 9% over."], "members": [{"member": "In:Ga:Zn = 1:0:2, cooled at 10 K/ps", "note": "Over 24 of 28 sites, with a standard error of about 0.04. At 11 of those 24 sites it rests on a form that is shallow in r²SCAN, with a filled level over the conduction edge or within 0.3 eV of it, and half or more of such forms ionised in a larger cell.", "r²SCAN": 1.09, "HSE06": 0.92, "DD-PBE0": 0.62, "HISS": 0.61, "HSE06, relaxed": 0.88}, {"member": "In:Ga:Zn = 1:1:2, cooled at 30 K/ps", "note": "Over 31 of 32 sites, with a standard error of about 0.04. At 14 of those 31 sites it rests on a form that is shallow in r²SCAN, with a filled level over the conduction edge or within 0.3 eV of it, and half or more of such forms ionised in a larger cell.", "r²SCAN": 0.84, "HSE06": 0.65, "DD-PBE0": 0.25, "HISS": 0.38, "HSE06, relaxed": 0.61}, {"member": "In:Ga:Zn = 1:3:2, cooled at 10 K/ps", "note": "Over 31 of 32 sites, with a standard error of about 0.03. At 3 of those 31 sites it rests on a form that is shallow in r²SCAN, with a filled level over the conduction edge or within 0.3 eV of it, and half or more of such forms ionised in a larger cell.", "r²SCAN": 0.63, "HSE06": 0.41, "DD-PBE0": -0.05, "HISS": 0.11, "HSE06, relaxed": 0.38}], "agreement": {"margin": 0.06, "all methods": {"on_each_member's_sign": {"agree": 2, "disagree": 0, "too_close_to_tell": 1}, "on_each_pair's_order": {"agree": 3, "disagree": 0}}, "HSE06 against r²SCAN": {"on_each_member's_sign": {"agree": 3, "disagree": 0}, "on_each_pair's_order": {"agree": 3, "disagree": 0}, "mean_difference": -0.193, "mean_absolute_difference_as_percent_of_the_mean_size": 22.7, "mean_absolute_difference_in_changes_between_members_as_percent_of_their_mean_size": 10.9}, "DD-PBE0 against r²SCAN": {"on_each_member's_sign": {"agree": 2, "disagree": 0, "too_close_to_tell": 1}, "on_each_pair's_order": {"agree": 3, "disagree": 0}, "mean_difference": -0.58, "mean_absolute_difference_as_percent_of_the_mean_size": 68.0, "mean_absolute_difference_in_changes_between_members_as_percent_of_their_mean_size": 45.7}, "HISS against r²SCAN": {"on_each_member's_sign": {"agree": 3, "disagree": 0}, "on_each_pair's_order": {"agree": 3, "disagree": 0}, "mean_difference": -0.487, "mean_absolute_difference_as_percent_of_the_mean_size": 57.0, "mean_absolute_difference_in_changes_between_members_as_percent_of_their_mean_size": 13.0}, "HSE06, relaxed against r²SCAN": {"on_each_member's_sign": {"agree": 3, "disagree": 0}, "on_each_pair's_order": {"agree": 3, "disagree": 0}, "mean_difference": -0.23, "mean_absolute_difference_as_percent_of_the_mean_size": 27.0, "mean_absolute_difference_in_changes_between_members_as_percent_of_their_mean_size": 8.7}}}, {"quantity": "the mean over sites of the formation energy at charge +1, in eV", "methods_and_checks": ["Plane-wave PAW DFT, in periodic amorphous cells of about 72 metal atoms that a learned potential quenched and r²SCAN relaxed. r²SCAN found the structures, and the hybrids are single points there. DD-PBE0 has 1/ε∞ of exact exchange, and HISS is a double range-separated hybrid. \"HSE06, relaxed\" is no single point, but has each structure converged again in HSE06. At each charge DFT relaxed starting structures about the site, and for a full shell that stayed there a learned potential proposed more. The lowest form at the site was taken, which needn't be the lowest in the cell. Where hops were searched, it then settled, step by step, into any lower minimum that it reaches with its electrons kept, either over less than 0.2 eV or, if that minimum is no hop away, by a way no higher than its lowest hop. Values are for the settled form unless they say otherwise. H was searched throughout one sphere, of radius 3.5 Å about an O, so its forms lie at different places. At +1 it's a hydroxyl. At −1 it was searched as H⁻ on metal, and separately as a hydroxyl beside two electrons that metals trap within 4.2 Å of the H, and a level takes the lower of those in each method unless it says otherwise. That second search mostly began by drawing two metals together as the O between them made way. It had no learned potential, hops or settling, so how fast its form arises is unknown, and charge 0 wasn't started from it. A formation energy has the Fermi level at the conduction edge, counts O from ½O₂ and H from ½H₂ at rest, and has Kumagai and Oba's correction for a charge's images. A level (q/q′) is the Fermi level at which those charges tie. Levels are counted from the same method's conduction edge in the perfect cell, with its atoms at rest, so a negative one is in the gap and a positive one in the band. A site that has no such form, as one that traps nothing, has no value. Two sites of a cell that give the same values, as where they lead to one form, count once. The methods share their sites, so they can agree on a difference that is only the sites' scatter, and the margin is only about one standard error of a difference. From each method's conduction edge, 29 levels lay on average 0.57 eV higher in r²SCAN than in the RPA with G₀W₀'s edge, and 0.40 higher in HSE06 (19 and 14% of G₀W₀'s gap). DD-PBE0's and HISS's differed from the RPA's by 2 and 5% of it (root mean squares), though their gaps are 17% wider. In a larger sample r²SCAN's offset from the RPA was about 60% greater in Ga₂O₃ than in In-rich films, and HSE06's 35% (from seven and eight levels), so both probably understate a fall in levels with Ga. Shallow forms may ionise in a larger cell, and are commonest in films with little Ga. We found no measured thermodynamic level or formation energy of this defect in an amorphous film, so those and their trends with composition are unchecked. r²SCAN and HSE06 make H a shallow donor in crystalline ZnO, In₂O₃ and β-Ga₂O₃, as H or muonium is observed to be, while DD-PBE0 and HISS put its (+1/−1) level 0.3 eV under β-Ga₂O₃'s conduction edge. In dense amorphous InGaZnO₄ each method makes the lowest H⁺ stabler than the lowest H⁻ up to the conduction edge, in all eight cells, and in HSE06 no neutral atom was stable at any of 58 sites, as measured carriers and muons imply. A hydroxyl beside two trapped electrons, which was searched after that check, is stabler than the cell's lowest H⁺ at the edge in one of them in DD-PBE0 and HISS, and in none in r²SCAN or HSE06. With no bar set, H⁻'s filled level there (at the 50 or so sites where it stood out from the valence band) was on average 27% shallower in HSE06 than a measured state that grows with H but may be OH's, and 3 to 6% deeper in HISS and DD-PBE0. Five of hydrogen's harmonic wavenumbers in crystalline ZnO and In₂O₃ were 5.3% from measured ones in r²SCAN (root mean square, with the stretches' anharmonicity taken out), which just misses our bar of 5%. HSE06's gap of amorphous InGaZnO₄ is 21% under measured ones, and DD-PBE0's and HISS's are 8 to 9% over."], "members": [{"member": "In:Ga:Zn = 1:0:2, cooled at 10 K/ps", "note": "Over 25 of 28 sites, with a standard error of about 0.05.", "r²SCAN": -1.16, "HSE06": -1.01, "DD-PBE0": -0.71, "HISS": -0.73, "HSE06, relaxed": -0.97}, {"member": "In:Ga:Zn = 1:1:2, cooled at 30 K/ps", "note": "Over 32 of 32 sites, with a standard error of about 0.04.", "r²SCAN": -0.93, "HSE06": -0.74, "DD-PBE0": -0.34, "HISS": -0.42, "HSE06, relaxed": -0.71}, {"member": "In:Ga:Zn = 1:3:2, cooled at 10 K/ps", "note": "Over 32 of 32 sites, with a standard error of about 0.04.", "r²SCAN": -0.58, "HSE06": -0.35, "DD-PBE0": 0.12, "HISS": 0.01, "HSE06, relaxed": -0.32}], "agreement": {"margin": 0.07, "all methods": {"on_each_member's_sign": {"agree": 2, "disagree": 1}, "on_each_pair's_order": {"agree": 3, "disagree": 0}}, "HSE06 against r²SCAN": {"on_each_member's_sign": {"agree": 3, "disagree": 0}, "on_each_pair's_order": {"agree": 3, "disagree": 0}, "mean_difference": 0.19, "mean_absolute_difference_as_percent_of_the_mean_size": 21.3, "mean_absolute_difference_in_changes_between_members_as_percent_of_their_mean_size": 13.8}, "DD-PBE0 against r²SCAN": {"on_each_member's_sign": {"agree": 2, "disagree": 1}, "on_each_pair's_order": {"agree": 3, "disagree": 0}, "mean_difference": 0.58, "mean_absolute_difference_as_percent_of_the_mean_size": 65.2, "mean_absolute_difference_in_changes_between_members_as_percent_of_their_mean_size": 43.1}, "HISS against r²SCAN": {"on_each_member's_sign": {"agree": 2, "disagree": 0, "too_close_to_tell": 1}, "on_each_pair's_order": {"agree": 3, "disagree": 0}, "mean_difference": 0.51, "mean_absolute_difference_as_percent_of_the_mean_size": 57.3, "mean_absolute_difference_in_changes_between_members_as_percent_of_their_mean_size": 27.6}, "HSE06, relaxed against r²SCAN": {"on_each_member's_sign": {"agree": 3, "disagree": 0}, "on_each_pair's_order": {"agree": 3, "disagree": 0}, "mean_difference": 0.223, "mean_absolute_difference_as_percent_of_the_mean_size": 25.1, "mean_absolute_difference_in_changes_between_members_as_percent_of_their_mean_size": 12.1}}}, {"quantity": "the mean over sites of the formation energy at charge −1, in eV", "methods_and_checks": ["Plane-wave PAW DFT, in periodic amorphous cells of about 72 metal atoms that a learned potential quenched and r²SCAN relaxed. r²SCAN found the structures, and the hybrids are single points there. DD-PBE0 has 1/ε∞ of exact exchange, and HISS is a double range-separated hybrid. \"HSE06, relaxed\" is no single point, but has each structure converged again in HSE06. At each charge DFT relaxed starting structures about the site, and for a full shell that stayed there a learned potential proposed more. The lowest form at the site was taken, which needn't be the lowest in the cell. Where hops were searched, it then settled, step by step, into any lower minimum that it reaches with its electrons kept, either over less than 0.2 eV or, if that minimum is no hop away, by a way no higher than its lowest hop. Values are for the settled form unless they say otherwise. H was searched throughout one sphere, of radius 3.5 Å about an O, so its forms lie at different places. At +1 it's a hydroxyl. At −1 it was searched as H⁻ on metal, and separately as a hydroxyl beside two electrons that metals trap within 4.2 Å of the H, and a level takes the lower of those in each method unless it says otherwise. That second search mostly began by drawing two metals together as the O between them made way. It had no learned potential, hops or settling, so how fast its form arises is unknown, and charge 0 wasn't started from it. A formation energy has the Fermi level at the conduction edge, counts O from ½O₂ and H from ½H₂ at rest, and has Kumagai and Oba's correction for a charge's images. A level (q/q′) is the Fermi level at which those charges tie. Levels are counted from the same method's conduction edge in the perfect cell, with its atoms at rest, so a negative one is in the gap and a positive one in the band. A site that has no such form, as one that traps nothing, has no value. Two sites of a cell that give the same values, as where they lead to one form, count once. The methods share their sites, so they can agree on a difference that is only the sites' scatter, and the margin is only about one standard error of a difference. From each method's conduction edge, 29 levels lay on average 0.57 eV higher in r²SCAN than in the RPA with G₀W₀'s edge, and 0.40 higher in HSE06 (19 and 14% of G₀W₀'s gap). DD-PBE0's and HISS's differed from the RPA's by 2 and 5% of it (root mean squares), though their gaps are 17% wider. In a larger sample r²SCAN's offset from the RPA was about 60% greater in Ga₂O₃ than in In-rich films, and HSE06's 35% (from seven and eight levels), so both probably understate a fall in levels with Ga. Shallow forms may ionise in a larger cell, and are commonest in films with little Ga. We found no measured thermodynamic level or formation energy of this defect in an amorphous film, so those and their trends with composition are unchecked. r²SCAN and HSE06 make H a shallow donor in crystalline ZnO, In₂O₃ and β-Ga₂O₃, as H or muonium is observed to be, while DD-PBE0 and HISS put its (+1/−1) level 0.3 eV under β-Ga₂O₃'s conduction edge. In dense amorphous InGaZnO₄ each method makes the lowest H⁺ stabler than the lowest H⁻ up to the conduction edge, in all eight cells, and in HSE06 no neutral atom was stable at any of 58 sites, as measured carriers and muons imply. A hydroxyl beside two trapped electrons, which was searched after that check, is stabler than the cell's lowest H⁺ at the edge in one of them in DD-PBE0 and HISS, and in none in r²SCAN or HSE06. With no bar set, H⁻'s filled level there (at the 50 or so sites where it stood out from the valence band) was on average 27% shallower in HSE06 than a measured state that grows with H but may be OH's, and 3 to 6% deeper in HISS and DD-PBE0. Five of hydrogen's harmonic wavenumbers in crystalline ZnO and In₂O₃ were 5.3% from measured ones in r²SCAN (root mean square, with the stretches' anharmonicity taken out), which just misses our bar of 5%. HSE06's gap of amorphous InGaZnO₄ is 21% under measured ones, and DD-PBE0's and HISS's are 8 to 9% over."], "members": [{"member": "In:Ga:Zn = 1:0:2, cooled at 10 K/ps", "note": "Over 26 of 28 sites, with a standard error of about 0.08. At 11 of those 26 sites it rests on a form that is shallow in r²SCAN, with a filled level over the conduction edge or within 0.3 eV of it, and half or more of such forms ionised in a larger cell.", "r²SCAN": 1.0, "HSE06": 0.81, "DD-PBE0": 0.51, "HISS": 0.47, "HSE06, relaxed": 0.77}, {"member": "In:Ga:Zn = 1:1:2, cooled at 30 K/ps", "note": "Over 31 of 32 sites, with a standard error of about 0.07. At 14 of those 31 sites it rests on a form that is shallow in r²SCAN, with a filled level over the conduction edge or within 0.3 eV of it, and half or more of such forms ionised in a larger cell.", "r²SCAN": 0.71, "HSE06": 0.52, "DD-PBE0": 0.13, "HISS": 0.31, "HSE06, relaxed": 0.48}, {"member": "In:Ga:Zn = 1:3:2, cooled at 10 K/ps", "note": "Over 31 of 32 sites, with a standard error of about 0.05. At 3 of those 31 sites it rests on a form that is shallow in r²SCAN, with a filled level over the conduction edge or within 0.3 eV of it, and half or more of such forms ionised in a larger cell.", "r²SCAN": 0.65, "HSE06": 0.45, "DD-PBE0": 0.0, "HISS": 0.21, "HSE06, relaxed": 0.41}], "agreement": {"margin": 0.12, "all methods": {"on_each_member's_sign": {"agree": 2, "disagree": 0, "too_close_to_tell": 1}, "on_each_pair's_order": {"agree": 2, "disagree": 0, "too_close_to_tell": 1}}, "HSE06 against r²SCAN": {"on_each_member's_sign": {"agree": 3, "disagree": 0}, "on_each_pair's_order": {"agree": 2, "disagree": 0, "too_close_to_tell": 1}, "mean_difference": -0.193, "mean_absolute_difference_as_percent_of_the_mean_size": 24.6, "mean_absolute_difference_in_changes_between_members_as_percent_of_their_mean_size": 2.9}, "DD-PBE0 against r²SCAN": {"on_each_member's_sign": {"agree": 2, "disagree": 0, "too_close_to_tell": 1}, "on_each_pair's_order": {"agree": 2, "disagree": 0, "too_close_to_tell": 1}, "mean_difference": -0.573, "mean_absolute_difference_as_percent_of_the_mean_size": 72.9, "mean_absolute_difference_in_changes_between_members_as_percent_of_their_mean_size": 45.7}, "HISS against r²SCAN": {"on_each_member's_sign": {"agree": 3, "disagree": 0}, "on_each_pair's_order": {"agree": 2, "disagree": 0, "too_close_to_tell": 1}, "mean_difference": -0.457, "mean_absolute_difference_as_percent_of_the_mean_size": 58.1, "mean_absolute_difference_in_changes_between_members_as_percent_of_their_mean_size": 37.1}, "HSE06, relaxed against r²SCAN": {"on_each_member's_sign": {"agree": 3, "disagree": 0}, "on_each_pair's_order": {"agree": 2, "disagree": 0, "too_close_to_tell": 1}, "mean_difference": -0.233, "mean_absolute_difference_as_percent_of_the_mean_size": 29.7, "mean_absolute_difference_in_changes_between_members_as_percent_of_their_mean_size": 2.9}}}, {"quantity": "the mean over sites of the highest filled Kohn–Sham level with over 8% on H, where that is near or over the valence edge, at charge −1, from the conduction edge, in eV", "methods_and_checks": ["Plane-wave PAW DFT, in periodic amorphous cells of about 72 metal atoms that a learned potential quenched and r²SCAN relaxed. r²SCAN found the structures, and the hybrids are single points there. DD-PBE0 has 1/ε∞ of exact exchange, and HISS is a double range-separated hybrid. \"HSE06, relaxed\" is no single point, but has each structure converged again in HSE06. At each charge DFT relaxed starting structures about the site, and for a full shell that stayed there a learned potential proposed more. The lowest form at the site was taken, which needn't be the lowest in the cell. Where hops were searched, it then settled, step by step, into any lower minimum that it reaches with its electrons kept, either over less than 0.2 eV or, if that minimum is no hop away, by a way no higher than its lowest hop. Values are for the settled form unless they say otherwise. H was searched throughout one sphere, of radius 3.5 Å about an O, so its forms lie at different places. At +1 it's a hydroxyl. At −1 it was searched as H⁻ on metal, and separately as a hydroxyl beside two electrons that metals trap within 4.2 Å of the H, and a level takes the lower of those in each method unless it says otherwise. That second search mostly began by drawing two metals together as the O between them made way. It had no learned potential, hops or settling, so how fast its form arises is unknown, and charge 0 wasn't started from it. A formation energy has the Fermi level at the conduction edge, counts O from ½O₂ and H from ½H₂ at rest, and has Kumagai and Oba's correction for a charge's images. A level (q/q′) is the Fermi level at which those charges tie. Levels are counted from the same method's conduction edge in the perfect cell, with its atoms at rest, so a negative one is in the gap and a positive one in the band. A site that has no such form, as one that traps nothing, has no value. Two sites of a cell that give the same values, as where they lead to one form, count once. The methods share their sites, so they can agree on a difference that is only the sites' scatter, and the margin is only about one standard error of a difference. From each method's conduction edge, 29 levels lay on average 0.57 eV higher in r²SCAN than in the RPA with G₀W₀'s edge, and 0.40 higher in HSE06 (19 and 14% of G₀W₀'s gap). DD-PBE0's and HISS's differed from the RPA's by 2 and 5% of it (root mean squares), though their gaps are 17% wider. In a larger sample r²SCAN's offset from the RPA was about 60% greater in Ga₂O₃ than in In-rich films, and HSE06's 35% (from seven and eight levels), so both probably understate a fall in levels with Ga. Shallow forms may ionise in a larger cell, and are commonest in films with little Ga. We found no measured thermodynamic level or formation energy of this defect in an amorphous film, so those and their trends with composition are unchecked. r²SCAN and HSE06 make H a shallow donor in crystalline ZnO, In₂O₃ and β-Ga₂O₃, as H or muonium is observed to be, while DD-PBE0 and HISS put its (+1/−1) level 0.3 eV under β-Ga₂O₃'s conduction edge. In dense amorphous InGaZnO₄ each method makes the lowest H⁺ stabler than the lowest H⁻ up to the conduction edge, in all eight cells, and in HSE06 no neutral atom was stable at any of 58 sites, as measured carriers and muons imply. A hydroxyl beside two trapped electrons, which was searched after that check, is stabler than the cell's lowest H⁺ at the edge in one of them in DD-PBE0 and HISS, and in none in r²SCAN or HSE06. With no bar set, H⁻'s filled level there (at the 50 or so sites where it stood out from the valence band) was on average 27% shallower in HSE06 than a measured state that grows with H but may be OH's, and 3 to 6% deeper in HISS and DD-PBE0. Five of hydrogen's harmonic wavenumbers in crystalline ZnO and In₂O₃ were 5.3% from measured ones in r²SCAN (root mean square, with the stretches' anharmonicity taken out), which just misses our bar of 5%. HSE06's gap of amorphous InGaZnO₄ is 21% under measured ones, and DD-PBE0's and HISS's are 8 to 9% over."], "members": [{"member": "In:Ga:Zn = 1:0:2, cooled at 10 K/ps", "note": "Over 23 of 28 sites, with a standard error of about 0.06. It leaves out any site whose level is buried in the valence band in one of these methods, and so may be too shallow. At 2 of those 23 sites it rests on a form that is shallow in r²SCAN, with a filled level over the conduction edge or within 0.3 eV of it, and half or more of such forms ionised in a larger cell.", "HSE06": -1.58, "DD-PBE0": -2.25, "HISS": -2.37, "HSE06, relaxed": -1.64}, {"member": "In:Ga:Zn = 1:1:2, cooled at 30 K/ps", "note": "Over 26 of 32 sites, with a standard error of about 0.05. It leaves out any site whose level is buried in the valence band in one of these methods, and so may be too shallow.", "HSE06": -1.99, "DD-PBE0": -2.95, "HISS": -2.79, "HSE06, relaxed": -2.03}, {"member": "In:Ga:Zn = 1:3:2, cooled at 10 K/ps", "note": "Over 24 of 32 sites, with a standard error of about 0.04. It leaves out any site whose level is buried in the valence band in one of these methods, and so may be too shallow.", "HSE06": -2.29, "DD-PBE0": -3.38, "HISS": -3.11, "HSE06, relaxed": -2.32}], "agreement": {"margin": 0.08, "all methods": {"on_each_member's_sign": {"agree": 3, "disagree": 0}, "on_each_pair's_order": {"agree": 3, "disagree": 0}}, "DD-PBE0 against HSE06": {"on_each_member's_sign": {"agree": 3, "disagree": 0}, "on_each_pair's_order": {"agree": 3, "disagree": 0}, "mean_difference": -0.907, "mean_absolute_difference_as_percent_of_the_mean_size": 46.4, "mean_absolute_difference_in_changes_between_members_as_percent_of_their_mean_size": 59.2}, "HISS against HSE06": {"on_each_member's_sign": {"agree": 3, "disagree": 0}, "on_each_pair's_order": {"agree": 3, "disagree": 0}, "mean_difference": -0.803, "mean_absolute_difference_as_percent_of_the_mean_size": 41.1, "mean_absolute_difference_in_changes_between_members_as_percent_of_their_mean_size": 4.2}, "HSE06, relaxed against HSE06": {"on_each_member's_sign": {"agree": 3, "disagree": 0}, "on_each_pair's_order": {"agree": 3, "disagree": 0}, "mean_difference": -0.0433, "mean_absolute_difference_as_percent_of_the_mean_size": 2.2, "mean_absolute_difference_in_changes_between_members_as_percent_of_their_mean_size": 4.2}}}, {"quantity": "the mean over sites of the trapped electrons' Kohn–Sham level, where it's the highest filled one, at charge −1, from the conduction edge, in eV", "methods_and_checks": ["Plane-wave PAW DFT, in periodic amorphous cells of about 72 metal atoms that a learned potential quenched and r²SCAN relaxed. r²SCAN found the structures, and the hybrids are single points there. DD-PBE0 has 1/ε∞ of exact exchange, and HISS is a double range-separated hybrid. \"HSE06, relaxed\" is no single point, but has each structure converged again in HSE06. At each charge DFT relaxed starting structures about the site, and for a full shell that stayed there a learned potential proposed more. The lowest form at the site was taken, which needn't be the lowest in the cell. Where hops were searched, it then settled, step by step, into any lower minimum that it reaches with its electrons kept, either over less than 0.2 eV or, if that minimum is no hop away, by a way no higher than its lowest hop. Values are for the settled form unless they say otherwise. H was searched throughout one sphere, of radius 3.5 Å about an O, so its forms lie at different places. At +1 it's a hydroxyl. At −1 it was searched as H⁻ on metal, and separately as a hydroxyl beside two electrons that metals trap within 4.2 Å of the H, and a level takes the lower of those in each method unless it says otherwise. That second search mostly began by drawing two metals together as the O between them made way. It had no learned potential, hops or settling, so how fast its form arises is unknown, and charge 0 wasn't started from it. A formation energy has the Fermi level at the conduction edge, counts O from ½O₂ and H from ½H₂ at rest, and has Kumagai and Oba's correction for a charge's images. A level (q/q′) is the Fermi level at which those charges tie. Levels are counted from the same method's conduction edge in the perfect cell, with its atoms at rest, so a negative one is in the gap and a positive one in the band. A site that has no such form, as one that traps nothing, has no value. Two sites of a cell that give the same values, as where they lead to one form, count once. The methods share their sites, so they can agree on a difference that is only the sites' scatter, and the margin is only about one standard error of a difference. From each method's conduction edge, 29 levels lay on average 0.57 eV higher in r²SCAN than in the RPA with G₀W₀'s edge, and 0.40 higher in HSE06 (19 and 14% of G₀W₀'s gap). DD-PBE0's and HISS's differed from the RPA's by 2 and 5% of it (root mean squares), though their gaps are 17% wider. In a larger sample r²SCAN's offset from the RPA was about 60% greater in Ga₂O₃ than in In-rich films, and HSE06's 35% (from seven and eight levels), so both probably understate a fall in levels with Ga. Shallow forms may ionise in a larger cell, and are commonest in films with little Ga. We found no measured thermodynamic level or formation energy of this defect in an amorphous film, so those and their trends with composition are unchecked. r²SCAN and HSE06 make H a shallow donor in crystalline ZnO, In₂O₃ and β-Ga₂O₃, as H or muonium is observed to be, while DD-PBE0 and HISS put its (+1/−1) level 0.3 eV under β-Ga₂O₃'s conduction edge. In dense amorphous InGaZnO₄ each method makes the lowest H⁺ stabler than the lowest H⁻ up to the conduction edge, in all eight cells, and in HSE06 no neutral atom was stable at any of 58 sites, as measured carriers and muons imply. A hydroxyl beside two trapped electrons, which was searched after that check, is stabler than the cell's lowest H⁺ at the edge in one of them in DD-PBE0 and HISS, and in none in r²SCAN or HSE06. With no bar set, H⁻'s filled level there (at the 50 or so sites where it stood out from the valence band) was on average 27% shallower in HSE06 than a measured state that grows with H but may be OH's, and 3 to 6% deeper in HISS and DD-PBE0. Five of hydrogen's harmonic wavenumbers in crystalline ZnO and In₂O₃ were 5.3% from measured ones in r²SCAN (root mean square, with the stretches' anharmonicity taken out), which just misses our bar of 5%. HSE06's gap of amorphous InGaZnO₄ is 21% under measured ones, and DD-PBE0's and HISS's are 8 to 9% over."], "members": [{"member": "In:Ga:Zn = 1:0:2, cooled at 10 K/ps", "note": "Over 26 of 28 sites, with a standard error of about 0.09. It leaves out any site whose level is buried in the valence band in one of these methods, and so may be too shallow. At 19 of those 26 sites it rests on a form that is shallow in r²SCAN, with a filled level over the conduction edge or within 0.3 eV of it, and half or more of such forms ionised in a larger cell.", "r²SCAN": -0.08, "HSE06": -0.62, "DD-PBE0": -1.26, "HISS": -1.08, "HSE06, relaxed": -0.75}, {"member": "In:Ga:Zn = 1:1:2, cooled at 30 K/ps", "note": "Over 31 of 32 sites, with a standard error of about 0.07. It leaves out any site whose level is buried in the valence band in one of these methods, and so may be too shallow. At 17 of those 31 sites it rests on a form that is shallow in r²SCAN, with a filled level over the conduction edge or within 0.3 eV of it, and half or more of such forms ionised in a larger cell.", "r²SCAN": -0.25, "HSE06": -0.82, "DD-PBE0": -1.67, "HISS": -1.27, "HSE06, relaxed": -0.93}, {"member": "In:Ga:Zn = 1:3:2, cooled at 10 K/ps", "note": "Over 30 of 32 sites, with a standard error of about 0.08. It leaves out any site whose level is buried in the valence band in one of these methods, and so may be too shallow. At 4 of those 30 sites it rests on a form that is shallow in r²SCAN, with a filled level over the conduction edge or within 0.3 eV of it, and half or more of such forms ionised in a larger cell.", "r²SCAN": -0.6, "HSE06": -1.26, "DD-PBE0": -2.25, "HISS": -1.81, "HSE06, relaxed": -1.34}], "agreement": {"margin": 0.13, "all methods": {"on_each_member's_sign": {"agree": 2, "disagree": 0, "too_close_to_tell": 1}, "on_each_pair's_order": {"agree": 3, "disagree": 0}}, "HSE06 against r²SCAN": {"on_each_member's_sign": {"agree": 2, "disagree": 0, "too_close_to_tell": 1}, "on_each_pair's_order": {"agree": 3, "disagree": 0}, "mean_difference": -0.59, "mean_absolute_difference_as_percent_of_the_mean_size": 190.3, "mean_absolute_difference_in_changes_between_members_as_percent_of_their_mean_size": 23.1}, "DD-PBE0 against r²SCAN": {"on_each_member's_sign": {"agree": 2, "disagree": 0, "too_close_to_tell": 1}, "on_each_pair's_order": {"agree": 3, "disagree": 0}, "mean_difference": -1.42, "mean_absolute_difference_as_percent_of_the_mean_size": 457.0, "mean_absolute_difference_in_changes_between_members_as_percent_of_their_mean_size": 90.4}, "HISS against r²SCAN": {"on_each_member's_sign": {"agree": 2, "disagree": 0, "too_close_to_tell": 1}, "on_each_pair's_order": {"agree": 3, "disagree": 0}, "mean_difference": -1.08, "mean_absolute_difference_as_percent_of_the_mean_size": 347.3, "mean_absolute_difference_in_changes_between_members_as_percent_of_their_mean_size": 40.4}, "HSE06, relaxed against r²SCAN": {"on_each_member's_sign": {"agree": 2, "disagree": 0, "too_close_to_tell": 1}, "on_each_pair's_order": {"agree": 3, "disagree": 0}, "mean_difference": -0.697, "mean_absolute_difference_as_percent_of_the_mean_size": 224.7, "mean_absolute_difference_in_changes_between_members_as_percent_of_their_mean_size": 13.5}}}, {"quantity": "the mean over sites of the level (+1/−1) from the conduction edge with H⁻ alone at −1, in eV", "methods_and_checks": ["Plane-wave PAW DFT, in periodic amorphous cells of about 72 metal atoms that a learned potential quenched and r²SCAN relaxed. r²SCAN found the structures, and the hybrids are single points there. DD-PBE0 has 1/ε∞ of exact exchange, and HISS is a double range-separated hybrid. \"HSE06, relaxed\" is no single point, but has each structure converged again in HSE06. At each charge DFT relaxed starting structures about the site, and for a full shell that stayed there a learned potential proposed more. The lowest form at the site was taken, which needn't be the lowest in the cell. Where hops were searched, it then settled, step by step, into any lower minimum that it reaches with its electrons kept, either over less than 0.2 eV or, if that minimum is no hop away, by a way no higher than its lowest hop. Values are for the settled form unless they say otherwise. H was searched throughout one sphere, of radius 3.5 Å about an O, so its forms lie at different places. At +1 it's a hydroxyl. At −1 it was searched as H⁻ on metal, and separately as a hydroxyl beside two electrons that metals trap within 4.2 Å of the H, and a level takes the lower of those in each method unless it says otherwise. That second search mostly began by drawing two metals together as the O between them made way. It had no learned potential, hops or settling, so how fast its form arises is unknown, and charge 0 wasn't started from it. A formation energy has the Fermi level at the conduction edge, counts O from ½O₂ and H from ½H₂ at rest, and has Kumagai and Oba's correction for a charge's images. A level (q/q′) is the Fermi level at which those charges tie. Levels are counted from the same method's conduction edge in the perfect cell, with its atoms at rest, so a negative one is in the gap and a positive one in the band. A site that has no such form, as one that traps nothing, has no value. Two sites of a cell that give the same values, as where they lead to one form, count once. The methods share their sites, so they can agree on a difference that is only the sites' scatter, and the margin is only about one standard error of a difference. From each method's conduction edge, 29 levels lay on average 0.57 eV higher in r²SCAN than in the RPA with G₀W₀'s edge, and 0.40 higher in HSE06 (19 and 14% of G₀W₀'s gap). DD-PBE0's and HISS's differed from the RPA's by 2 and 5% of it (root mean squares), though their gaps are 17% wider. In a larger sample r²SCAN's offset from the RPA was about 60% greater in Ga₂O₃ than in In-rich films, and HSE06's 35% (from seven and eight levels), so both probably understate a fall in levels with Ga. Shallow forms may ionise in a larger cell, and are commonest in films with little Ga. We found no measured thermodynamic level or formation energy of this defect in an amorphous film, so those and their trends with composition are unchecked. r²SCAN and HSE06 make H a shallow donor in crystalline ZnO, In₂O₃ and β-Ga₂O₃, as H or muonium is observed to be, while DD-PBE0 and HISS put its (+1/−1) level 0.3 eV under β-Ga₂O₃'s conduction edge. In dense amorphous InGaZnO₄ each method makes the lowest H⁺ stabler than the lowest H⁻ up to the conduction edge, in all eight cells, and in HSE06 no neutral atom was stable at any of 58 sites, as measured carriers and muons imply. A hydroxyl beside two trapped electrons, which was searched after that check, is stabler than the cell's lowest H⁺ at the edge in one of them in DD-PBE0 and HISS, and in none in r²SCAN or HSE06. With no bar set, H⁻'s filled level there (at the 50 or so sites where it stood out from the valence band) was on average 27% shallower in HSE06 than a measured state that grows with H but may be OH's, and 3 to 6% deeper in HISS and DD-PBE0. Five of hydrogen's harmonic wavenumbers in crystalline ZnO and In₂O₃ were 5.3% from measured ones in r²SCAN (root mean square, with the stretches' anharmonicity taken out), which just misses our bar of 5%. HSE06's gap of amorphous InGaZnO₄ is 21% under measured ones, and DD-PBE0's and HISS's are 8 to 9% over."], "members": [{"member": "In:Ga:Zn = 1:0:2, cooled at 10 K/ps", "note": "Over 26 of 28 sites, with a standard error of about 0.03. At 2 of those 26 sites it rests on a form that is shallow in r²SCAN, with a filled level over the conduction edge or within 0.3 eV of it, and half or more of such forms ionised in a larger cell.", "r²SCAN": 1.29, "HSE06": 1.14, "DD-PBE0": 0.84, "HISS": 0.79, "HSE06, relaxed": 1.11}, {"member": "In:Ga:Zn = 1:1:2, cooled at 30 K/ps", "note": "Over 32 of 32 sites, with a standard error of about 0.04.", "r²SCAN": 1.04, "HSE06": 0.86, "DD-PBE0": 0.45, "HISS": 0.52, "HSE06, relaxed": 0.83}, {"member": "In:Ga:Zn = 1:3:2, cooled at 10 K/ps", "note": "Over 31 of 32 sites, with a standard error of about 0.02.", "r²SCAN": 0.8, "HSE06": 0.61, "DD-PBE0": 0.14, "HISS": 0.26, "HSE06, relaxed": 0.57}], "agreement": {"margin": 0.05, "all methods": {"on_each_member's_sign": {"agree": 3, "disagree": 0}, "on_each_pair's_order": {"agree": 3, "disagree": 0}}, "HSE06 against r²SCAN": {"on_each_member's_sign": {"agree": 3, "disagree": 0}, "on_each_pair's_order": {"agree": 3, "disagree": 0}, "mean_difference": -0.173, "mean_absolute_difference_as_percent_of_the_mean_size": 16.6, "mean_absolute_difference_in_changes_between_members_as_percent_of_their_mean_size": 8.2}, "DD-PBE0 against r²SCAN": {"on_each_member's_sign": {"agree": 3, "disagree": 0}, "on_each_pair's_order": {"agree": 3, "disagree": 0}, "mean_difference": -0.567, "mean_absolute_difference_as_percent_of_the_mean_size": 54.3, "mean_absolute_difference_in_changes_between_members_as_percent_of_their_mean_size": 42.9}, "HISS against r²SCAN": {"on_each_member's_sign": {"agree": 3, "disagree": 0}, "on_each_pair's_order": {"agree": 3, "disagree": 0}, "mean_difference": -0.52, "mean_absolute_difference_as_percent_of_the_mean_size": 49.8, "mean_absolute_difference_in_changes_between_members_as_percent_of_their_mean_size": 8.2}, "HSE06, relaxed against r²SCAN": {"on_each_member's_sign": {"agree": 3, "disagree": 0}, "on_each_pair's_order": {"agree": 3, "disagree": 0}, "mean_difference": -0.207, "mean_absolute_difference_as_percent_of_the_mean_size": 19.8, "mean_absolute_difference_in_changes_between_members_as_percent_of_their_mean_size": 10.2}}}, {"quantity": "the mean over sites of the formation energy at charge −1 with H⁻ alone, in eV", "methods_and_checks": ["Plane-wave PAW DFT, in periodic amorphous cells of about 72 metal atoms that a learned potential quenched and r²SCAN relaxed. r²SCAN found the structures, and the hybrids are single points there. DD-PBE0 has 1/ε∞ of exact exchange, and HISS is a double range-separated hybrid. \"HSE06, relaxed\" is no single point, but has each structure converged again in HSE06. At each charge DFT relaxed starting structures about the site, and for a full shell that stayed there a learned potential proposed more. The lowest form at the site was taken, which needn't be the lowest in the cell. Where hops were searched, it then settled, step by step, into any lower minimum that it reaches with its electrons kept, either over less than 0.2 eV or, if that minimum is no hop away, by a way no higher than its lowest hop. Values are for the settled form unless they say otherwise. H was searched throughout one sphere, of radius 3.5 Å about an O, so its forms lie at different places. At +1 it's a hydroxyl. At −1 it was searched as H⁻ on metal, and separately as a hydroxyl beside two electrons that metals trap within 4.2 Å of the H, and a level takes the lower of those in each method unless it says otherwise. That second search mostly began by drawing two metals together as the O between them made way. It had no learned potential, hops or settling, so how fast its form arises is unknown, and charge 0 wasn't started from it. A formation energy has the Fermi level at the conduction edge, counts O from ½O₂ and H from ½H₂ at rest, and has Kumagai and Oba's correction for a charge's images. A level (q/q′) is the Fermi level at which those charges tie. Levels are counted from the same method's conduction edge in the perfect cell, with its atoms at rest, so a negative one is in the gap and a positive one in the band. A site that has no such form, as one that traps nothing, has no value. Two sites of a cell that give the same values, as where they lead to one form, count once. The methods share their sites, so they can agree on a difference that is only the sites' scatter, and the margin is only about one standard error of a difference. From each method's conduction edge, 29 levels lay on average 0.57 eV higher in r²SCAN than in the RPA with G₀W₀'s edge, and 0.40 higher in HSE06 (19 and 14% of G₀W₀'s gap). DD-PBE0's and HISS's differed from the RPA's by 2 and 5% of it (root mean squares), though their gaps are 17% wider. In a larger sample r²SCAN's offset from the RPA was about 60% greater in Ga₂O₃ than in In-rich films, and HSE06's 35% (from seven and eight levels), so both probably understate a fall in levels with Ga. Shallow forms may ionise in a larger cell, and are commonest in films with little Ga. We found no measured thermodynamic level or formation energy of this defect in an amorphous film, so those and their trends with composition are unchecked. r²SCAN and HSE06 make H a shallow donor in crystalline ZnO, In₂O₃ and β-Ga₂O₃, as H or muonium is observed to be, while DD-PBE0 and HISS put its (+1/−1) level 0.3 eV under β-Ga₂O₃'s conduction edge. In dense amorphous InGaZnO₄ each method makes the lowest H⁺ stabler than the lowest H⁻ up to the conduction edge, in all eight cells, and in HSE06 no neutral atom was stable at any of 58 sites, as measured carriers and muons imply. A hydroxyl beside two trapped electrons, which was searched after that check, is stabler than the cell's lowest H⁺ at the edge in one of them in DD-PBE0 and HISS, and in none in r²SCAN or HSE06. With no bar set, H⁻'s filled level there (at the 50 or so sites where it stood out from the valence band) was on average 27% shallower in HSE06 than a measured state that grows with H but may be OH's, and 3 to 6% deeper in HISS and DD-PBE0. Five of hydrogen's harmonic wavenumbers in crystalline ZnO and In₂O₃ were 5.3% from measured ones in r²SCAN (root mean square, with the stretches' anharmonicity taken out), which just misses our bar of 5%. HSE06's gap of amorphous InGaZnO₄ is 21% under measured ones, and DD-PBE0's and HISS's are 8 to 9% over."], "members": [{"member": "In:Ga:Zn = 1:0:2, cooled at 10 K/ps", "note": "Over 26 of 28 sites, with a standard error of about 0.07. At 2 of those 26 sites it rests on a form that is shallow in r²SCAN, with a filled level over the conduction edge or within 0.3 eV of it, and half or more of such forms ionised in a larger cell.", "r²SCAN": 1.41, "HSE06": 1.26, "DD-PBE0": 0.95, "HISS": 0.83, "HSE06, relaxed": 1.23}, {"member": "In:Ga:Zn = 1:1:2, cooled at 30 K/ps", "note": "Over 32 of 32 sites, with a standard error of about 0.05.", "r²SCAN": 1.14, "HSE06": 0.98, "DD-PBE0": 0.56, "HISS": 0.62, "HSE06, relaxed": 0.95}, {"member": "In:Ga:Zn = 1:3:2, cooled at 10 K/ps", "note": "Over 30 of 32 sites, with a standard error of about 0.04.", "r²SCAN": 1.03, "HSE06": 0.88, "DD-PBE0": 0.4, "HISS": 0.56, "HSE06, relaxed": 0.84}], "agreement": {"margin": 0.11, "all methods": {"on_each_member's_sign": {"agree": 3, "disagree": 0}, "on_each_pair's_order": {"agree": 2, "disagree": 0, "too_close_to_tell": 1}}, "HSE06 against r²SCAN": {"on_each_member's_sign": {"agree": 3, "disagree": 0}, "on_each_pair's_order": {"agree": 2, "disagree": 0, "too_close_to_tell": 1}, "mean_difference": -0.153, "mean_absolute_difference_as_percent_of_the_mean_size": 12.8, "mean_absolute_difference_in_changes_between_members_as_percent_of_their_mean_size": 2.6}, "DD-PBE0 against r²SCAN": {"on_each_member's_sign": {"agree": 3, "disagree": 0}, "on_each_pair's_order": {"agree": 2, "disagree": 0, "too_close_to_tell": 1}, "mean_difference": -0.557, "mean_absolute_difference_as_percent_of_the_mean_size": 46.6, "mean_absolute_difference_in_changes_between_members_as_percent_of_their_mean_size": 44.7}, "HISS against r²SCAN": {"on_each_member's_sign": {"agree": 3, "disagree": 0}, "on_each_pair's_order": {"agree": 2, "disagree": 0, "too_close_to_tell": 1}, "mean_difference": -0.523, "mean_absolute_difference_as_percent_of_the_mean_size": 43.9, "mean_absolute_difference_in_changes_between_members_as_percent_of_their_mean_size": 28.9}, "HSE06, relaxed against r²SCAN": {"on_each_member's_sign": {"agree": 3, "disagree": 0}, "on_each_pair's_order": {"agree": 2, "disagree": 0, "too_close_to_tell": 1}, "mean_difference": -0.187, "mean_absolute_difference_as_percent_of_the_mean_size": 15.6, "mean_absolute_difference_in_changes_between_members_as_percent_of_their_mean_size": 2.6}}}, {"quantity": "the mean over sites of the energy at charge −1 of the hydroxyl beside trapped electrons, over H⁻'s, in eV", "methods_and_checks": ["Plane-wave PAW DFT, in periodic amorphous cells of about 72 metal atoms that a learned potential quenched and r²SCAN relaxed. r²SCAN found the structures, and the hybrids are single points there. DD-PBE0 has 1/ε∞ of exact exchange, and HISS is a double range-separated hybrid. \"HSE06, relaxed\" is no single point, but has each structure converged again in HSE06. At each charge DFT relaxed starting structures about the site, and for a full shell that stayed there a learned potential proposed more. The lowest form at the site was taken, which needn't be the lowest in the cell. Where hops were searched, it then settled, step by step, into any lower minimum that it reaches with its electrons kept, either over less than 0.2 eV or, if that minimum is no hop away, by a way no higher than its lowest hop. Values are for the settled form unless they say otherwise. H was searched throughout one sphere, of radius 3.5 Å about an O, so its forms lie at different places. At +1 it's a hydroxyl. At −1 it was searched as H⁻ on metal, and separately as a hydroxyl beside two electrons that metals trap within 4.2 Å of the H, and a level takes the lower of those in each method unless it says otherwise. That second search mostly began by drawing two metals together as the O between them made way. It had no learned potential, hops or settling, so how fast its form arises is unknown, and charge 0 wasn't started from it. A formation energy has the Fermi level at the conduction edge, counts O from ½O₂ and H from ½H₂ at rest, and has Kumagai and Oba's correction for a charge's images. A level (q/q′) is the Fermi level at which those charges tie. Levels are counted from the same method's conduction edge in the perfect cell, with its atoms at rest, so a negative one is in the gap and a positive one in the band. A site that has no such form, as one that traps nothing, has no value. Two sites of a cell that give the same values, as where they lead to one form, count once. The methods share their sites, so they can agree on a difference that is only the sites' scatter, and the margin is only about one standard error of a difference. From each method's conduction edge, 29 levels lay on average 0.57 eV higher in r²SCAN than in the RPA with G₀W₀'s edge, and 0.40 higher in HSE06 (19 and 14% of G₀W₀'s gap). DD-PBE0's and HISS's differed from the RPA's by 2 and 5% of it (root mean squares), though their gaps are 17% wider. In a larger sample r²SCAN's offset from the RPA was about 60% greater in Ga₂O₃ than in In-rich films, and HSE06's 35% (from seven and eight levels), so both probably understate a fall in levels with Ga. Shallow forms may ionise in a larger cell, and are commonest in films with little Ga. We found no measured thermodynamic level or formation energy of this defect in an amorphous film, so those and their trends with composition are unchecked. r²SCAN and HSE06 make H a shallow donor in crystalline ZnO, In₂O₃ and β-Ga₂O₃, as H or muonium is observed to be, while DD-PBE0 and HISS put its (+1/−1) level 0.3 eV under β-Ga₂O₃'s conduction edge. In dense amorphous InGaZnO₄ each method makes the lowest H⁺ stabler than the lowest H⁻ up to the conduction edge, in all eight cells, and in HSE06 no neutral atom was stable at any of 58 sites, as measured carriers and muons imply. A hydroxyl beside two trapped electrons, which was searched after that check, is stabler than the cell's lowest H⁺ at the edge in one of them in DD-PBE0 and HISS, and in none in r²SCAN or HSE06. With no bar set, H⁻'s filled level there (at the 50 or so sites where it stood out from the valence band) was on average 27% shallower in HSE06 than a measured state that grows with H but may be OH's, and 3 to 6% deeper in HISS and DD-PBE0. Five of hydrogen's harmonic wavenumbers in crystalline ZnO and In₂O₃ were 5.3% from measured ones in r²SCAN (root mean square, with the stretches' anharmonicity taken out), which just misses our bar of 5%. HSE06's gap of amorphous InGaZnO₄ is 21% under measured ones, and DD-PBE0's and HISS's are 8 to 9% over."], "members": [{"member": "In:Ga:Zn = 1:0:2, cooled at 10 K/ps", "note": "Over 24 of 28 sites, with a standard error of about 0.10. At 19 of those 24 sites it rests on a form that is shallow in r²SCAN, with a filled level over the conduction edge or within 0.3 eV of it, and half or more of such forms ionised in a larger cell.", "r²SCAN": -0.29, "HSE06": -0.35, "DD-PBE0": -0.34, "HISS": -0.18, "HSE06, relaxed": -0.36}, {"member": "In:Ga:Zn = 1:1:2, cooled at 30 K/ps", "note": "Over 31 of 32 sites, with a standard error of about 0.06. At 17 of those 31 sites it rests on a form that is shallow in r²SCAN, with a filled level over the conduction edge or within 0.3 eV of it, and half or more of such forms ionised in a larger cell.", "r²SCAN": -0.44, "HSE06": -0.46, "DD-PBE0": -0.42, "HISS": -0.25, "HSE06, relaxed": -0.48}, {"member": "In:Ga:Zn = 1:3:2, cooled at 10 K/ps", "note": "Over 30 of 32 sites, with a standard error of about 0.06. At 4 of those 30 sites it rests on a form that is shallow in r²SCAN, with a filled level over the conduction edge or within 0.3 eV of it, and half or more of such forms ionised in a larger cell.", "r²SCAN": -0.37, "HSE06": -0.43, "DD-PBE0": -0.39, "HISS": -0.3, "HSE06, relaxed": -0.43}], "agreement": {"margin": 0.14, "all methods": {"on_each_member's_sign": {"agree": 3, "disagree": 0}, "on_each_pair's_order": {"agree": 0, "disagree": 0, "too_close_to_tell": 3}}, "HSE06 against r²SCAN": {"on_each_member's_sign": {"agree": 3, "disagree": 0}, "on_each_pair's_order": {"agree": 0, "disagree": 0, "too_close_to_tell": 3}, "mean_difference": -0.0467, "mean_absolute_difference_as_percent_of_the_mean_size": 12.7, "mean_absolute_difference_in_changes_between_members_as_percent_of_their_mean_size": null}, "DD-PBE0 against r²SCAN": {"on_each_member's_sign": {"agree": 3, "disagree": 0}, "on_each_pair's_order": {"agree": 0, "disagree": 0, "too_close_to_tell": 3}, "mean_difference": -0.0167, "mean_absolute_difference_as_percent_of_the_mean_size": 8.2, "mean_absolute_difference_in_changes_between_members_as_percent_of_their_mean_size": null}, "HISS against r²SCAN": {"on_each_member's_sign": {"agree": 3, "disagree": 0}, "on_each_pair's_order": {"agree": 0, "disagree": 0, "too_close_to_tell": 3}, "mean_difference": 0.123, "mean_absolute_difference_as_percent_of_the_mean_size": 33.6, "mean_absolute_difference_in_changes_between_members_as_percent_of_their_mean_size": null}, "HSE06, relaxed against r²SCAN": {"on_each_member's_sign": {"agree": 3, "disagree": 0}, "on_each_pair's_order": {"agree": 0, "disagree": 0, "too_close_to_tell": 3}, "mean_difference": -0.0567, "mean_absolute_difference_as_percent_of_the_mean_size": 15.5, "mean_absolute_difference_in_changes_between_members_as_percent_of_their_mean_size": null}}}, {"quantity": "the mean over sites of the barrier of the lowest hop found at charge +1 (the proton moves to another O), in eV", "methods_and_checks": ["Plane-wave PAW DFT, in periodic amorphous cells of about 72 metal atoms that a learned potential quenched and r²SCAN relaxed. r²SCAN found the structures, and the hybrids are single points there. DD-PBE0 has 1/ε∞ of exact exchange, and HISS is a double range-separated hybrid. \"HSE06, relaxed\" is no single point, but has each structure converged again in HSE06. At each charge DFT relaxed starting structures about the site, and for a full shell that stayed there a learned potential proposed more. The lowest form at the site was taken, which needn't be the lowest in the cell. Where hops were searched, it then settled, step by step, into any lower minimum that it reaches with its electrons kept, either over less than 0.2 eV or, if that minimum is no hop away, by a way no higher than its lowest hop. Values are for the settled form unless they say otherwise. H was searched throughout one sphere, of radius 3.5 Å about an O, so its forms lie at different places. At +1 it's a hydroxyl. At −1 it was searched as H⁻ on metal, and separately as a hydroxyl beside two electrons that metals trap within 4.2 Å of the H, and a level takes the lower of those in each method unless it says otherwise. That second search mostly began by drawing two metals together as the O between them made way. It had no learned potential, hops or settling, so how fast its form arises is unknown, and charge 0 wasn't started from it. A hop moves an O or H by over 1.5 Å to another site, or changes what an H is bonded to. It keeps any trapped electrons at every minimum and saddle on its way, and in r²SCAN has a barrier back of at least 0.15 eV. Its barrier is r²SCAN's highest saddle over the start, with no zero-point energy or correction for images. Where it has several, those within 0.1 eV of that one were tested too, and some lower ones, as where its prefactor is large. Its rate adds the waiting time over any of them that lengthens the wait by a quarter or more in some method. An untested one may still be the slowest. A rate is along that one way, and counts no time in any minimum but the start. A hop's end may fall further. A single hop may be undone, so these aren't the activation energies of diffusion. A hop is a site's lowest of its sort in r²SCAN, even where the defect would sooner ionise. A site has no value where none of that sort was converged, and may have none where its search suggests a lower one, so those that have one needn't be typical. Nor has it one in a method in which the hop is shallow, with a filled level at its start or a counted saddle over the conduction edge or within 0.3 eV of it. Two sites of a cell that give the same values, as where they lead to one form, count once. The methods share their sites, so they can agree on a difference that is only the sites' scatter, and the margin is only about one standard error of a difference. Against the RPA at the same structures, 36 barriers of defects with H were on average 12% lower in r²SCAN, and 7 to 8% in HSE06 and DD-PBE0, while HISS's scattered by 12%. For 24 of bare vacancies, the root mean square difference was 5% in HSE06 and DD-PBE0, 10% in r²SCAN and 14% in HISS. Converged again in cells eight times as large, in r²SCAN at the lower cutoff, 61 barriers moved by 0.10 eV (root mean square; 12% of their mean), and most where the defect rearranges the film widely. Nine more had saddles whose filled level lay over r²SCAN's conduction edge or within 0.3 eV of it, and at least four of those ionised. Even with their electrons kept at the defect, the nine fell by 25% on average (17% in HSE06 at those structures), and two by over 75%. We found no measurement of single hops in a film, or of H⁻'s, so only H⁺'s long-range diffusion was tested. For H⁺ in crystalline In₂O₃, HSE06's diffusivity at 450 °C was 6 times the measured one, within our bar of 30 times, but its activation energy was 44% (0.21 eV) too high, which misses our bar of 25%. In amorphous InGaZnO₄, HSE06's diffusivity (a geometric mean of eight cells) was off from four measured ones by a factor of 12 (from the logarithms' root mean square), within the bar of 30, being about 12 times too low at 100 °C and 19 times too high at 400. Its activation energy was 54% (0.44 eV) over the slope through those four, which misses the bar of 25%, and the other methods' were 46 to 68% over. The search was widened after the first comparison, in which HSE06 had a factor of 14 and 61%. The four are from one study, by way of a later paper's figure, of films rich in H whose ratio we took to be 1:1:1, and don't lie on one line: deuterium's slope up to 200 °C is 0.89 eV, and H's from 300 °C is 1.29. In crystalline ZnO, where we set no bar as measured slopes disagree, HSE06's diffusivity at 300 °C was about 85 times two measured ones, which traps may lower. Models of films' anneals and transistors' drift that were built on like calculations have missed their tests against measurements."], "members": [{"member": "In:Ga:Zn = 1:0:2, cooled at 10 K/ps", "note": "Over 22 of 28 sites, with a standard error of about 0.05.", "r²SCAN": 0.72, "HSE06": 0.73, "DD-PBE0": 0.74, "HISS": 0.8, "HSE06, relaxed": 0.74}, {"member": "In:Ga:Zn = 1:1:2, cooled at 30 K/ps", "note": "Over 28 of 32 sites, with a standard error of about 0.05.", "r²SCAN": 0.66, "HSE06": 0.68, "DD-PBE0": 0.7, "HISS": 0.75, "HSE06, relaxed": 0.68}, {"member": "In:Ga:Zn = 1:3:2, cooled at 10 K/ps", "note": "Over 31 of 32 sites, with a standard error of about 0.04.", "r²SCAN": 0.68, "HSE06": 0.7, "DD-PBE0": 0.72, "HISS": 0.76, "HSE06, relaxed": 0.7}], "agreement": {"margin": 0.07, "all methods": {"on_each_member's_sign": {"agree": 3, "disagree": 0}, "on_each_pair's_order": {"agree": 0, "disagree": 0, "too_close_to_tell": 3}}, "HSE06 against r²SCAN": {"on_each_member's_sign": {"agree": 3, "disagree": 0}, "on_each_pair's_order": {"agree": 0, "disagree": 0, "too_close_to_tell": 3}, "mean_difference": 0.0167, "mean_absolute_difference_as_percent_of_the_mean_size": 2.4, "mean_absolute_difference_in_changes_between_members_as_percent_of_their_mean_size": null}, "DD-PBE0 against r²SCAN": {"on_each_member's_sign": {"agree": 3, "disagree": 0}, "on_each_pair's_order": {"agree": 0, "disagree": 0, "too_close_to_tell": 3}, "mean_difference": 0.0333, "mean_absolute_difference_as_percent_of_the_mean_size": 4.9, "mean_absolute_difference_in_changes_between_members_as_percent_of_their_mean_size": null}, "HISS against r²SCAN": {"on_each_member's_sign": {"agree": 3, "disagree": 0}, "on_each_pair's_order": {"agree": 0, "disagree": 0, "too_close_to_tell": 3}, "mean_difference": 0.0833, "mean_absolute_difference_as_percent_of_the_mean_size": 12.1, "mean_absolute_difference_in_changes_between_members_as_percent_of_their_mean_size": null}, "HSE06, relaxed against r²SCAN": {"on_each_member's_sign": {"agree": 3, "disagree": 0}, "on_each_pair's_order": {"agree": 0, "disagree": 0, "too_close_to_tell": 3}, "mean_difference": 0.02, "mean_absolute_difference_as_percent_of_the_mean_size": 2.9, "mean_absolute_difference_in_changes_between_members_as_percent_of_their_mean_size": null}}}, {"quantity": "the mean over sites of log10 of the rate per second of the lowest hop found at charge +1 (the proton moves to another O), at 400 °C", "methods_and_checks": ["Plane-wave PAW DFT, in periodic amorphous cells of about 72 metal atoms that a learned potential quenched and r²SCAN relaxed. r²SCAN found the structures, and the hybrids are single points there. DD-PBE0 has 1/ε∞ of exact exchange, and HISS is a double range-separated hybrid. \"HSE06, relaxed\" is no single point, but has each structure converged again in HSE06. At each charge DFT relaxed starting structures about the site, and for a full shell that stayed there a learned potential proposed more. The lowest form at the site was taken, which needn't be the lowest in the cell. Where hops were searched, it then settled, step by step, into any lower minimum that it reaches with its electrons kept, either over less than 0.2 eV or, if that minimum is no hop away, by a way no higher than its lowest hop. Values are for the settled form unless they say otherwise. H was searched throughout one sphere, of radius 3.5 Å about an O, so its forms lie at different places. At +1 it's a hydroxyl. At −1 it was searched as H⁻ on metal, and separately as a hydroxyl beside two electrons that metals trap within 4.2 Å of the H, and a level takes the lower of those in each method unless it says otherwise. That second search mostly began by drawing two metals together as the O between them made way. It had no learned potential, hops or settling, so how fast its form arises is unknown, and charge 0 wasn't started from it. A hop moves an O or H by over 1.5 Å to another site, or changes what an H is bonded to. It keeps any trapped electrons at every minimum and saddle on its way, and in r²SCAN has a barrier back of at least 0.15 eV. Its barrier is r²SCAN's highest saddle over the start, with no zero-point energy or correction for images. Where it has several, those within 0.1 eV of that one were tested too, and some lower ones, as where its prefactor is large. Its rate adds the waiting time over any of them that lengthens the wait by a quarter or more in some method. An untested one may still be the slowest. A rate is along that one way, and counts no time in any minimum but the start. A hop's end may fall further. A single hop may be undone, so these aren't the activation energies of diffusion. A hop is a site's lowest of its sort in r²SCAN, even where the defect would sooner ionise. A site has no value where none of that sort was converged, and may have none where its search suggests a lower one, so those that have one needn't be typical. Nor has it one in a method in which the hop is shallow, with a filled level at its start or a counted saddle over the conduction edge or within 0.3 eV of it. Rates are from harmonic transition-state theory with quantum modes and no thermal expansion, times Skodje and Truhlar's tunnelling factor for a parabolic barrier. A prefactor is one saddle's rate divided by exp(−barrier/kT), so it includes the zero-point energy, which the barrier leaves out. Every method's rate has r²SCAN's prefactor, in which any other mode within 15 cm⁻¹ of zero counts as 15. Two sites of a cell that give the same values, as where they lead to one form, count once. The methods share their sites, so they can agree on a difference that is only the sites' scatter, and the margin is only about one standard error of a difference. Against the RPA at the same structures, 36 barriers of defects with H were on average 12% lower in r²SCAN, and 7 to 8% in HSE06 and DD-PBE0, while HISS's scattered by 12%. For 24 of bare vacancies, the root mean square difference was 5% in HSE06 and DD-PBE0, 10% in r²SCAN and 14% in HISS. Converged again in cells eight times as large, in r²SCAN at the lower cutoff, 61 barriers moved by 0.10 eV (root mean square; 12% of their mean), and most where the defect rearranges the film widely. Nine more had saddles whose filled level lay over r²SCAN's conduction edge or within 0.3 eV of it, and at least four of those ionised. Even with their electrons kept at the defect, the nine fell by 25% on average (17% in HSE06 at those structures), and two by over 75%. We found no measurement of single hops in a film, or of H⁻'s, so only H⁺'s long-range diffusion was tested. For H⁺ in crystalline In₂O₃, HSE06's diffusivity at 450 °C was 6 times the measured one, within our bar of 30 times, but its activation energy was 44% (0.21 eV) too high, which misses our bar of 25%. In amorphous InGaZnO₄, HSE06's diffusivity (a geometric mean of eight cells) was off from four measured ones by a factor of 12 (from the logarithms' root mean square), within the bar of 30, being about 12 times too low at 100 °C and 19 times too high at 400. Its activation energy was 54% (0.44 eV) over the slope through those four, which misses the bar of 25%, and the other methods' were 46 to 68% over. The search was widened after the first comparison, in which HSE06 had a factor of 14 and 61%. The four are from one study, by way of a later paper's figure, of films rich in H whose ratio we took to be 1:1:1, and don't lie on one line: deuterium's slope up to 200 °C is 0.89 eV, and H's from 300 °C is 1.29. In crystalline ZnO, where we set no bar as measured slopes disagree, HSE06's diffusivity at 300 °C was about 85 times two measured ones, which traps may lower. Models of films' anneals and transistors' drift that were built on like calculations have missed their tests against measurements."], "members": [{"member": "In:Ga:Zn = 1:0:2, cooled at 10 K/ps", "note": "Over 21 of 28 sites, with a standard error of about 0.42.", "r²SCAN": 8.3, "HSE06": 8.2, "DD-PBE0": 8.2, "HISS": 7.8, "HSE06, relaxed": 8.2}, {"member": "In:Ga:Zn = 1:1:2, cooled at 30 K/ps", "note": "Over 27 of 32 sites, with a standard error of about 0.33. At 1 of the 32 sites the hop is too fast for the theory in some method, and the mean takes its formula's rate all the same, up to kT/h.", "r²SCAN": 8.7, "HSE06": 8.5, "DD-PBE0": 8.4, "HISS": 8.0, "HSE06, relaxed": 8.5}, {"member": "In:Ga:Zn = 1:3:2, cooled at 10 K/ps", "note": "Over 30 of 32 sites, with a standard error of about 0.34.", "r²SCAN": 8.1, "HSE06": 8.0, "DD-PBE0": 7.9, "HISS": 7.6, "HSE06, relaxed": 7.9}], "agreement": {"margin": 0.59, "all methods": {"on_each_member's_sign": {"agree": 3, "disagree": 0}, "on_each_pair's_order": {"agree": 0, "disagree": 0, "too_close_to_tell": 3}}, "HSE06 against r²SCAN": {"on_each_member's_sign": {"agree": 3, "disagree": 0}, "on_each_pair's_order": {"agree": 0, "disagree": 0, "too_close_to_tell": 3}, "mean_difference": -0.133, "mean_absolute_difference_as_percent_of_the_mean_size": 1.6, "mean_absolute_difference_in_changes_between_members_as_percent_of_their_mean_size": null}, "DD-PBE0 against r²SCAN": {"on_each_member's_sign": {"agree": 3, "disagree": 0}, "on_each_pair's_order": {"agree": 0, "disagree": 0, "too_close_to_tell": 3}, "mean_difference": -0.2, "mean_absolute_difference_as_percent_of_the_mean_size": 2.4, "mean_absolute_difference_in_changes_between_members_as_percent_of_their_mean_size": null}, "HISS against r²SCAN": {"on_each_member's_sign": {"agree": 3, "disagree": 0}, "on_each_pair's_order": {"agree": 0, "disagree": 0, "too_close_to_tell": 3}, "mean_difference": -0.567, "mean_absolute_difference_as_percent_of_the_mean_size": 6.8, "mean_absolute_difference_in_changes_between_members_as_percent_of_their_mean_size": null}, "HSE06, relaxed against r²SCAN": {"on_each_member's_sign": {"agree": 3, "disagree": 0}, "on_each_pair's_order": {"agree": 1, "disagree": 0, "too_close_to_tell": 2}, "mean_difference": -0.167, "mean_absolute_difference_as_percent_of_the_mean_size": 2.0, "mean_absolute_difference_in_changes_between_members_as_percent_of_their_mean_size": null}}}, {"quantity": "the mean over sites of the barrier of the lowest hop found at charge −1 (H moves among the metals), in eV", "methods_and_checks": ["Plane-wave PAW DFT, in periodic amorphous cells of about 72 metal atoms that a learned potential quenched and r²SCAN relaxed. r²SCAN found the structures, and the hybrids are single points there. DD-PBE0 has 1/ε∞ of exact exchange, and HISS is a double range-separated hybrid. \"HSE06, relaxed\" is no single point, but has each structure converged again in HSE06. At each charge DFT relaxed starting structures about the site, and for a full shell that stayed there a learned potential proposed more. The lowest form at the site was taken, which needn't be the lowest in the cell. Where hops were searched, it then settled, step by step, into any lower minimum that it reaches with its electrons kept, either over less than 0.2 eV or, if that minimum is no hop away, by a way no higher than its lowest hop. Values are for the settled form unless they say otherwise. H was searched throughout one sphere, of radius 3.5 Å about an O, so its forms lie at different places. At +1 it's a hydroxyl. At −1 it was searched as H⁻ on metal, and separately as a hydroxyl beside two electrons that metals trap within 4.2 Å of the H, and a level takes the lower of those in each method unless it says otherwise. That second search mostly began by drawing two metals together as the O between them made way. It had no learned potential, hops or settling, so how fast its form arises is unknown, and charge 0 wasn't started from it. A hop moves an O or H by over 1.5 Å to another site, or changes what an H is bonded to. It keeps any trapped electrons at every minimum and saddle on its way, and in r²SCAN has a barrier back of at least 0.15 eV. Its barrier is r²SCAN's highest saddle over the start, with no zero-point energy or correction for images. Where it has several, those within 0.1 eV of that one were tested too, and some lower ones, as where its prefactor is large. Its rate adds the waiting time over any of them that lengthens the wait by a quarter or more in some method. An untested one may still be the slowest. A rate is along that one way, and counts no time in any minimum but the start. A hop's end may fall further. A single hop may be undone, so these aren't the activation energies of diffusion. A hop is a site's lowest of its sort in r²SCAN, even where the defect would sooner ionise. A site has no value where none of that sort was converged, and may have none where its search suggests a lower one, so those that have one needn't be typical. Nor has it one in a method in which the hop is shallow, with a filled level at its start or a counted saddle over the conduction edge or within 0.3 eV of it. Two sites of a cell that give the same values, as where they lead to one form, count once. The methods share their sites, so they can agree on a difference that is only the sites' scatter, and the margin is only about one standard error of a difference. Against the RPA at the same structures, 36 barriers of defects with H were on average 12% lower in r²SCAN, and 7 to 8% in HSE06 and DD-PBE0, while HISS's scattered by 12%. For 24 of bare vacancies, the root mean square difference was 5% in HSE06 and DD-PBE0, 10% in r²SCAN and 14% in HISS. Converged again in cells eight times as large, in r²SCAN at the lower cutoff, 61 barriers moved by 0.10 eV (root mean square; 12% of their mean), and most where the defect rearranges the film widely. Nine more had saddles whose filled level lay over r²SCAN's conduction edge or within 0.3 eV of it, and at least four of those ionised. Even with their electrons kept at the defect, the nine fell by 25% on average (17% in HSE06 at those structures), and two by over 75%. We found no measurement of single hops in a film, or of H⁻'s, so only H⁺'s long-range diffusion was tested. For H⁺ in crystalline In₂O₃, HSE06's diffusivity at 450 °C was 6 times the measured one, within our bar of 30 times, but its activation energy was 44% (0.21 eV) too high, which misses our bar of 25%. In amorphous InGaZnO₄, HSE06's diffusivity (a geometric mean of eight cells) was off from four measured ones by a factor of 12 (from the logarithms' root mean square), within the bar of 30, being about 12 times too low at 100 °C and 19 times too high at 400. Its activation energy was 54% (0.44 eV) over the slope through those four, which misses the bar of 25%, and the other methods' were 46 to 68% over. The search was widened after the first comparison, in which HSE06 had a factor of 14 and 61%. The four are from one study, by way of a later paper's figure, of films rich in H whose ratio we took to be 1:1:1, and don't lie on one line: deuterium's slope up to 200 °C is 0.89 eV, and H's from 300 °C is 1.29. In crystalline ZnO, where we set no bar as measured slopes disagree, HSE06's diffusivity at 300 °C was about 85 times two measured ones, which traps may lower. Models of films' anneals and transistors' drift that were built on like calculations have missed their tests against measurements."], "members": [{"member": "In:Ga:Zn = 1:0:2, cooled at 10 K/ps", "note": "Over 24 of 28 sites, with a standard error of about 0.07. In r²SCAN the defect would probably ionise first at 3 of them, and the hop is shallow at 8 of them, where a larger cell would probably lower its barrier.", "HSE06": 0.69, "DD-PBE0": 0.69, "HISS": 0.76, "HSE06, relaxed": 0.7}, {"member": "In:Ga:Zn = 1:1:2, cooled at 30 K/ps", "note": "Over 30 of 32 sites, with a standard error of about 0.06. In r²SCAN the defect would probably ionise first at 3 of them.", "r²SCAN": 0.75, "HSE06": 0.78, "DD-PBE0": 0.8, "HISS": 0.86, "HSE06, relaxed": 0.79}, {"member": "In:Ga:Zn = 1:3:2, cooled at 10 K/ps", "note": "Over 29 of 32 sites, with a standard error of about 0.05. In r²SCAN the defect would probably ionise first at 1 of them.", "r²SCAN": 0.7, "HSE06": 0.72, "DD-PBE0": 0.73, "HISS": 0.77, "HSE06, relaxed": 0.72}], "agreement": {"margin": 0.11, "all methods": {"on_each_member's_sign": {"agree": 3, "disagree": 0}, "on_each_pair's_order": {"agree": 0, "disagree": 0, "too_close_to_tell": 3}}, "DD-PBE0 against HSE06": {"on_each_member's_sign": {"agree": 3, "disagree": 0}, "on_each_pair's_order": {"agree": 0, "disagree": 0, "too_close_to_tell": 3}, "mean_difference": 0.01, "mean_absolute_difference_as_percent_of_the_mean_size": 1.4, "mean_absolute_difference_in_changes_between_members_as_percent_of_their_mean_size": null}, "HISS against HSE06": {"on_each_member's_sign": {"agree": 3, "disagree": 0}, "on_each_pair's_order": {"agree": 0, "disagree": 0, "too_close_to_tell": 3}, "mean_difference": 0.0667, "mean_absolute_difference_as_percent_of_the_mean_size": 9.1, "mean_absolute_difference_in_changes_between_members_as_percent_of_their_mean_size": null}, "HSE06, relaxed against HSE06": {"on_each_member's_sign": {"agree": 3, "disagree": 0}, "on_each_pair's_order": {"agree": 0, "disagree": 0, "too_close_to_tell": 3}, "mean_difference": 0.00667, "mean_absolute_difference_as_percent_of_the_mean_size": 0.9, "mean_absolute_difference_in_changes_between_members_as_percent_of_their_mean_size": null}, "r²SCAN against HSE06": {"on_each_member's_sign": {"agree": 2, "disagree": 0}, "on_each_pair's_order": {"agree": 0, "disagree": 0, "too_close_to_tell": 1}, "mean_difference": -0.025, "mean_absolute_difference_as_percent_of_the_mean_size": 3.3, "mean_absolute_difference_in_changes_between_members_as_percent_of_their_mean_size": null}}}, {"quantity": "the mean over sites of log10 of the rate per second of the lowest hop found at charge −1 (H moves among the metals), at 400 °C", "methods_and_checks": ["Plane-wave PAW DFT, in periodic amorphous cells of about 72 metal atoms that a learned potential quenched and r²SCAN relaxed. r²SCAN found the structures, and the hybrids are single points there. DD-PBE0 has 1/ε∞ of exact exchange, and HISS is a double range-separated hybrid. \"HSE06, relaxed\" is no single point, but has each structure converged again in HSE06. At each charge DFT relaxed starting structures about the site, and for a full shell that stayed there a learned potential proposed more. The lowest form at the site was taken, which needn't be the lowest in the cell. Where hops were searched, it then settled, step by step, into any lower minimum that it reaches with its electrons kept, either over less than 0.2 eV or, if that minimum is no hop away, by a way no higher than its lowest hop. Values are for the settled form unless they say otherwise. H was searched throughout one sphere, of radius 3.5 Å about an O, so its forms lie at different places. At +1 it's a hydroxyl. At −1 it was searched as H⁻ on metal, and separately as a hydroxyl beside two electrons that metals trap within 4.2 Å of the H, and a level takes the lower of those in each method unless it says otherwise. That second search mostly began by drawing two metals together as the O between them made way. It had no learned potential, hops or settling, so how fast its form arises is unknown, and charge 0 wasn't started from it. A hop moves an O or H by over 1.5 Å to another site, or changes what an H is bonded to. It keeps any trapped electrons at every minimum and saddle on its way, and in r²SCAN has a barrier back of at least 0.15 eV. Its barrier is r²SCAN's highest saddle over the start, with no zero-point energy or correction for images. Where it has several, those within 0.1 eV of that one were tested too, and some lower ones, as where its prefactor is large. Its rate adds the waiting time over any of them that lengthens the wait by a quarter or more in some method. An untested one may still be the slowest. A rate is along that one way, and counts no time in any minimum but the start. A hop's end may fall further. A single hop may be undone, so these aren't the activation energies of diffusion. A hop is a site's lowest of its sort in r²SCAN, even where the defect would sooner ionise. A site has no value where none of that sort was converged, and may have none where its search suggests a lower one, so those that have one needn't be typical. Nor has it one in a method in which the hop is shallow, with a filled level at its start or a counted saddle over the conduction edge or within 0.3 eV of it. Rates are from harmonic transition-state theory with quantum modes and no thermal expansion, times Skodje and Truhlar's tunnelling factor for a parabolic barrier. A prefactor is one saddle's rate divided by exp(−barrier/kT), so it includes the zero-point energy, which the barrier leaves out. Every method's rate has r²SCAN's prefactor, in which any other mode within 15 cm⁻¹ of zero counts as 15. Two sites of a cell that give the same values, as where they lead to one form, count once. The methods share their sites, so they can agree on a difference that is only the sites' scatter, and the margin is only about one standard error of a difference. Against the RPA at the same structures, 36 barriers of defects with H were on average 12% lower in r²SCAN, and 7 to 8% in HSE06 and DD-PBE0, while HISS's scattered by 12%. For 24 of bare vacancies, the root mean square difference was 5% in HSE06 and DD-PBE0, 10% in r²SCAN and 14% in HISS. Converged again in cells eight times as large, in r²SCAN at the lower cutoff, 61 barriers moved by 0.10 eV (root mean square; 12% of their mean), and most where the defect rearranges the film widely. Nine more had saddles whose filled level lay over r²SCAN's conduction edge or within 0.3 eV of it, and at least four of those ionised. Even with their electrons kept at the defect, the nine fell by 25% on average (17% in HSE06 at those structures), and two by over 75%. We found no measurement of single hops in a film, or of H⁻'s, so only H⁺'s long-range diffusion was tested. For H⁺ in crystalline In₂O₃, HSE06's diffusivity at 450 °C was 6 times the measured one, within our bar of 30 times, but its activation energy was 44% (0.21 eV) too high, which misses our bar of 25%. In amorphous InGaZnO₄, HSE06's diffusivity (a geometric mean of eight cells) was off from four measured ones by a factor of 12 (from the logarithms' root mean square), within the bar of 30, being about 12 times too low at 100 °C and 19 times too high at 400. Its activation energy was 54% (0.44 eV) over the slope through those four, which misses the bar of 25%, and the other methods' were 46 to 68% over. The search was widened after the first comparison, in which HSE06 had a factor of 14 and 61%. The four are from one study, by way of a later paper's figure, of films rich in H whose ratio we took to be 1:1:1, and don't lie on one line: deuterium's slope up to 200 °C is 0.89 eV, and H's from 300 °C is 1.29. In crystalline ZnO, where we set no bar as measured slopes disagree, HSE06's diffusivity at 300 °C was about 85 times two measured ones, which traps may lower. Models of films' anneals and transistors' drift that were built on like calculations have missed their tests against measurements."], "members": [{"member": "In:Ga:Zn = 1:0:2, cooled at 10 K/ps", "note": "Over 24 of 28 sites, with a standard error of about 0.49. In r²SCAN the defect would probably ionise first at 3 of them, and the hop is shallow at 8 of them, where a larger cell would probably lower its barrier.", "HSE06": 8.0, "DD-PBE0": 7.9, "HISS": 7.5, "HSE06, relaxed": 7.9}, {"member": "In:Ga:Zn = 1:1:2, cooled at 30 K/ps", "note": "Over 30 of 32 sites, with a standard error of about 0.47. In r²SCAN the defect would probably ionise first at 3 of them.", "r²SCAN": 7.7, "HSE06": 7.4, "DD-PBE0": 7.3, "HISS": 6.8, "HSE06, relaxed": 7.4}, {"member": "In:Ga:Zn = 1:3:2, cooled at 10 K/ps", "note": "Over 29 of 32 sites, with a standard error of about 0.39. In r²SCAN the defect would probably ionise first at 1 of them. At 1 of the 32 sites the hop is too fast for the theory in some method, and the mean takes its formula's rate all the same, up to kT/h.", "r²SCAN": 7.5, "HSE06": 7.4, "DD-PBE0": 7.3, "HISS": 7.0, "HSE06, relaxed": 7.4}], "agreement": {"margin": 0.69, "all methods": {"on_each_member's_sign": {"agree": 3, "disagree": 0}, "on_each_pair's_order": {"agree": 0, "disagree": 0, "too_close_to_tell": 3}}, "DD-PBE0 against HSE06": {"on_each_member's_sign": {"agree": 3, "disagree": 0}, "on_each_pair's_order": {"agree": 0, "disagree": 0, "too_close_to_tell": 3}, "mean_difference": -0.1, "mean_absolute_difference_as_percent_of_the_mean_size": 1.3, "mean_absolute_difference_in_changes_between_members_as_percent_of_their_mean_size": null}, "HISS against HSE06": {"on_each_member's_sign": {"agree": 3, "disagree": 0}, "on_each_pair's_order": {"agree": 0, "disagree": 0, "too_close_to_tell": 3}, "mean_difference": -0.5, "mean_absolute_difference_as_percent_of_the_mean_size": 6.6, "mean_absolute_difference_in_changes_between_members_as_percent_of_their_mean_size": null}, "HSE06, relaxed against HSE06": {"on_each_member's_sign": {"agree": 3, "disagree": 0}, "on_each_pair's_order": {"agree": 0, "disagree": 0, "too_close_to_tell": 3}, "mean_difference": -0.0333, "mean_absolute_difference_as_percent_of_the_mean_size": 0.4, "mean_absolute_difference_in_changes_between_members_as_percent_of_their_mean_size": null}, "r²SCAN against HSE06": {"on_each_member's_sign": {"agree": 2, "disagree": 0}, "on_each_pair's_order": {"agree": 0, "disagree": 0, "too_close_to_tell": 1}, "mean_difference": 0.2, "mean_absolute_difference_as_percent_of_the_mean_size": 2.7, "mean_absolute_difference_in_changes_between_members_as_percent_of_their_mean_size": null}}}, {"quantity": "the mean over sites of the barrier of the lowest hop found at charge −1 (from H on metal to a hydroxyl), in eV", "methods_and_checks": ["Plane-wave PAW DFT, in periodic amorphous cells of about 72 metal atoms that a learned potential quenched and r²SCAN relaxed. r²SCAN found the structures, and the hybrids are single points there. DD-PBE0 has 1/ε∞ of exact exchange, and HISS is a double range-separated hybrid. \"HSE06, relaxed\" is no single point, but has each structure converged again in HSE06. At each charge DFT relaxed starting structures about the site, and for a full shell that stayed there a learned potential proposed more. The lowest form at the site was taken, which needn't be the lowest in the cell. Where hops were searched, it then settled, step by step, into any lower minimum that it reaches with its electrons kept, either over less than 0.2 eV or, if that minimum is no hop away, by a way no higher than its lowest hop. Values are for the settled form unless they say otherwise. H was searched throughout one sphere, of radius 3.5 Å about an O, so its forms lie at different places. At +1 it's a hydroxyl. At −1 it was searched as H⁻ on metal, and separately as a hydroxyl beside two electrons that metals trap within 4.2 Å of the H, and a level takes the lower of those in each method unless it says otherwise. That second search mostly began by drawing two metals together as the O between them made way. It had no learned potential, hops or settling, so how fast its form arises is unknown, and charge 0 wasn't started from it. A hop moves an O or H by over 1.5 Å to another site, or changes what an H is bonded to. It keeps any trapped electrons at every minimum and saddle on its way, and in r²SCAN has a barrier back of at least 0.15 eV. Its barrier is r²SCAN's highest saddle over the start, with no zero-point energy or correction for images. Where it has several, those within 0.1 eV of that one were tested too, and some lower ones, as where its prefactor is large. Its rate adds the waiting time over any of them that lengthens the wait by a quarter or more in some method. An untested one may still be the slowest. A rate is along that one way, and counts no time in any minimum but the start. A hop's end may fall further. A single hop may be undone, so these aren't the activation energies of diffusion. A hop is a site's lowest of its sort in r²SCAN, even where the defect would sooner ionise. A site has no value where none of that sort was converged, and may have none where its search suggests a lower one, so those that have one needn't be typical. Nor has it one in a method in which the hop is shallow, with a filled level at its start or a counted saddle over the conduction edge or within 0.3 eV of it. Two sites of a cell that give the same values, as where they lead to one form, count once. The methods share their sites, so they can agree on a difference that is only the sites' scatter, and the margin is only about one standard error of a difference. Against the RPA at the same structures, 36 barriers of defects with H were on average 12% lower in r²SCAN, and 7 to 8% in HSE06 and DD-PBE0, while HISS's scattered by 12%. For 24 of bare vacancies, the root mean square difference was 5% in HSE06 and DD-PBE0, 10% in r²SCAN and 14% in HISS. Converged again in cells eight times as large, in r²SCAN at the lower cutoff, 61 barriers moved by 0.10 eV (root mean square; 12% of their mean), and most where the defect rearranges the film widely. Nine more had saddles whose filled level lay over r²SCAN's conduction edge or within 0.3 eV of it, and at least four of those ionised. Even with their electrons kept at the defect, the nine fell by 25% on average (17% in HSE06 at those structures), and two by over 75%. We found no measurement of single hops in a film, or of H⁻'s, so only H⁺'s long-range diffusion was tested. For H⁺ in crystalline In₂O₃, HSE06's diffusivity at 450 °C was 6 times the measured one, within our bar of 30 times, but its activation energy was 44% (0.21 eV) too high, which misses our bar of 25%. In amorphous InGaZnO₄, HSE06's diffusivity (a geometric mean of eight cells) was off from four measured ones by a factor of 12 (from the logarithms' root mean square), within the bar of 30, being about 12 times too low at 100 °C and 19 times too high at 400. Its activation energy was 54% (0.44 eV) over the slope through those four, which misses the bar of 25%, and the other methods' were 46 to 68% over. The search was widened after the first comparison, in which HSE06 had a factor of 14 and 61%. The four are from one study, by way of a later paper's figure, of films rich in H whose ratio we took to be 1:1:1, and don't lie on one line: deuterium's slope up to 200 °C is 0.89 eV, and H's from 300 °C is 1.29. In crystalline ZnO, where we set no bar as measured slopes disagree, HSE06's diffusivity at 300 °C was about 85 times two measured ones, which traps may lower. Models of films' anneals and transistors' drift that were built on like calculations have missed their tests against measurements."], "members": [{"member": "In:Ga:Zn = 1:0:2, cooled at 10 K/ps", "note": "Over 5 of 28 sites, with a standard error of about 0.06. In r²SCAN the hop is shallow at 5 of them, where a larger cell would probably lower its barrier.", "HSE06": 1.05, "DD-PBE0": 1.06, "HISS": 1.21}, {"member": "In:Ga:Zn = 1:1:2, cooled at 30 K/ps", "note": "Over 10 of 32 sites, with a standard error of about 0.11. In r²SCAN the defect would probably ionise first at 2 of them, and the hop is shallow at 8 of them, where a larger cell would probably lower its barrier.", "HSE06": 1.27, "DD-PBE0": 1.31, "HISS": 1.47, "HSE06, relaxed": 1.26}, {"member": "In:Ga:Zn = 1:3:2, cooled at 10 K/ps", "note": "Over 19 of 32 sites, with a standard error of about 0.07. In r²SCAN the defect would probably ionise first at 1 of them, and the hop is shallow at 7 of them, where a larger cell would probably lower its barrier.", "HSE06": 1.04, "DD-PBE0": 1.09, "HISS": 1.2, "HSE06, relaxed": 1.05}], "agreement": {"margin": 0.16, "all methods": {"on_each_member's_sign": {"agree": 3, "disagree": 0}, "on_each_pair's_order": {"agree": 2, "disagree": 0, "too_close_to_tell": 1}}, "DD-PBE0 against HSE06": {"on_each_member's_sign": {"agree": 3, "disagree": 0}, "on_each_pair's_order": {"agree": 2, "disagree": 0, "too_close_to_tell": 1}, "mean_difference": 0.0333, "mean_absolute_difference_as_percent_of_the_mean_size": 3.0, "mean_absolute_difference_in_changes_between_members_as_percent_of_their_mean_size": null}, "HISS against HSE06": {"on_each_member's_sign": {"agree": 3, "disagree": 0}, "on_each_pair's_order": {"agree": 2, "disagree": 0, "too_close_to_tell": 1}, "mean_difference": 0.173, "mean_absolute_difference_as_percent_of_the_mean_size": 15.5, "mean_absolute_difference_in_changes_between_members_as_percent_of_their_mean_size": null}, "HSE06, relaxed against HSE06": {"on_each_member's_sign": {"agree": 2, "disagree": 0}, "on_each_pair's_order": {"agree": 1, "disagree": 0}, "mean_difference": 0.0, "mean_absolute_difference_as_percent_of_the_mean_size": 0.9, "mean_absolute_difference_in_changes_between_members_as_percent_of_their_mean_size": 8.7}}}, {"quantity": "the mean over sites of log10 of the rate per second of the lowest hop found at charge −1 (from H on metal to a hydroxyl), at 400 °C", "methods_and_checks": ["Plane-wave PAW DFT, in periodic amorphous cells of about 72 metal atoms that a learned potential quenched and r²SCAN relaxed. r²SCAN found the structures, and the hybrids are single points there. DD-PBE0 has 1/ε∞ of exact exchange, and HISS is a double range-separated hybrid. \"HSE06, relaxed\" is no single point, but has each structure converged again in HSE06. At each charge DFT relaxed starting structures about the site, and for a full shell that stayed there a learned potential proposed more. The lowest form at the site was taken, which needn't be the lowest in the cell. Where hops were searched, it then settled, step by step, into any lower minimum that it reaches with its electrons kept, either over less than 0.2 eV or, if that minimum is no hop away, by a way no higher than its lowest hop. Values are for the settled form unless they say otherwise. H was searched throughout one sphere, of radius 3.5 Å about an O, so its forms lie at different places. At +1 it's a hydroxyl. At −1 it was searched as H⁻ on metal, and separately as a hydroxyl beside two electrons that metals trap within 4.2 Å of the H, and a level takes the lower of those in each method unless it says otherwise. That second search mostly began by drawing two metals together as the O between them made way. It had no learned potential, hops or settling, so how fast its form arises is unknown, and charge 0 wasn't started from it. A hop moves an O or H by over 1.5 Å to another site, or changes what an H is bonded to. It keeps any trapped electrons at every minimum and saddle on its way, and in r²SCAN has a barrier back of at least 0.15 eV. Its barrier is r²SCAN's highest saddle over the start, with no zero-point energy or correction for images. Where it has several, those within 0.1 eV of that one were tested too, and some lower ones, as where its prefactor is large. Its rate adds the waiting time over any of them that lengthens the wait by a quarter or more in some method. An untested one may still be the slowest. A rate is along that one way, and counts no time in any minimum but the start. A hop's end may fall further. A single hop may be undone, so these aren't the activation energies of diffusion. A hop is a site's lowest of its sort in r²SCAN, even where the defect would sooner ionise. A site has no value where none of that sort was converged, and may have none where its search suggests a lower one, so those that have one needn't be typical. Nor has it one in a method in which the hop is shallow, with a filled level at its start or a counted saddle over the conduction edge or within 0.3 eV of it. Rates are from harmonic transition-state theory with quantum modes and no thermal expansion, times Skodje and Truhlar's tunnelling factor for a parabolic barrier. A prefactor is one saddle's rate divided by exp(−barrier/kT), so it includes the zero-point energy, which the barrier leaves out. Every method's rate has r²SCAN's prefactor, in which any other mode within 15 cm⁻¹ of zero counts as 15. Two sites of a cell that give the same values, as where they lead to one form, count once. The methods share their sites, so they can agree on a difference that is only the sites' scatter, and the margin is only about one standard error of a difference. Against the RPA at the same structures, 36 barriers of defects with H were on average 12% lower in r²SCAN, and 7 to 8% in HSE06 and DD-PBE0, while HISS's scattered by 12%. For 24 of bare vacancies, the root mean square difference was 5% in HSE06 and DD-PBE0, 10% in r²SCAN and 14% in HISS. Converged again in cells eight times as large, in r²SCAN at the lower cutoff, 61 barriers moved by 0.10 eV (root mean square; 12% of their mean), and most where the defect rearranges the film widely. Nine more had saddles whose filled level lay over r²SCAN's conduction edge or within 0.3 eV of it, and at least four of those ionised. Even with their electrons kept at the defect, the nine fell by 25% on average (17% in HSE06 at those structures), and two by over 75%. We found no measurement of single hops in a film, or of H⁻'s, so only H⁺'s long-range diffusion was tested. For H⁺ in crystalline In₂O₃, HSE06's diffusivity at 450 °C was 6 times the measured one, within our bar of 30 times, but its activation energy was 44% (0.21 eV) too high, which misses our bar of 25%. In amorphous InGaZnO₄, HSE06's diffusivity (a geometric mean of eight cells) was off from four measured ones by a factor of 12 (from the logarithms' root mean square), within the bar of 30, being about 12 times too low at 100 °C and 19 times too high at 400. Its activation energy was 54% (0.44 eV) over the slope through those four, which misses the bar of 25%, and the other methods' were 46 to 68% over. The search was widened after the first comparison, in which HSE06 had a factor of 14 and 61%. The four are from one study, by way of a later paper's figure, of films rich in H whose ratio we took to be 1:1:1, and don't lie on one line: deuterium's slope up to 200 °C is 0.89 eV, and H's from 300 °C is 1.29. In crystalline ZnO, where we set no bar as measured slopes disagree, HSE06's diffusivity at 300 °C was about 85 times two measured ones, which traps may lower. Models of films' anneals and transistors' drift that were built on like calculations have missed their tests against measurements."], "members": [{"member": "In:Ga:Zn = 1:0:2, cooled at 10 K/ps", "note": "Over 5 of 28 sites, with a standard error of about 0.33. In r²SCAN the hop is shallow at 5 of them, where a larger cell would probably lower its barrier.", "HSE06": 6.0, "DD-PBE0": 5.9, "HISS": 4.8}, {"member": "In:Ga:Zn = 1:1:2, cooled at 30 K/ps", "note": "Over 10 of 32 sites, with a standard error of about 0.80. In r²SCAN the defect would probably ionise first at 2 of them, and the hop is shallow at 8 of them, where a larger cell would probably lower its barrier.", "HSE06": 4.6, "DD-PBE0": 4.3, "HISS": 3.1, "HSE06, relaxed": 4.7}, {"member": "In:Ga:Zn = 1:3:2, cooled at 10 K/ps", "note": "Over 19 of 32 sites, with a standard error of about 0.52. In r²SCAN the defect would probably ionise first at 1 of them, and the hop is shallow at 7 of them, where a larger cell would probably lower its barrier.", "HSE06": 5.7, "DD-PBE0": 5.4, "HISS": 4.5, "HSE06, relaxed": 5.6}], "agreement": {"margin": 1.13, "all methods": {"on_each_member's_sign": {"agree": 3, "disagree": 0}, "on_each_pair's_order": {"agree": 1, "disagree": 0, "too_close_to_tell": 2}}, "DD-PBE0 against HSE06": {"on_each_member's_sign": {"agree": 3, "disagree": 0}, "on_each_pair's_order": {"agree": 1, "disagree": 0, "too_close_to_tell": 2}, "mean_difference": -0.233, "mean_absolute_difference_as_percent_of_the_mean_size": 4.3, "mean_absolute_difference_in_changes_between_members_as_percent_of_their_mean_size": null}, "HISS against HSE06": {"on_each_member's_sign": {"agree": 3, "disagree": 0}, "on_each_pair's_order": {"agree": 1, "disagree": 0, "too_close_to_tell": 2}, "mean_difference": -1.3, "mean_absolute_difference_as_percent_of_the_mean_size": 23.9, "mean_absolute_difference_in_changes_between_members_as_percent_of_their_mean_size": null}, "HSE06, relaxed against HSE06": {"on_each_member's_sign": {"agree": 2, "disagree": 0}, "on_each_pair's_order": {"agree": 0, "disagree": 0, "too_close_to_tell": 1}, "mean_difference": 0.0, "mean_absolute_difference_as_percent_of_the_mean_size": 1.9, "mean_absolute_difference_in_changes_between_members_as_percent_of_their_mean_size": null}}}]}